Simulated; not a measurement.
{"material": "Rh in Ag at 900 K", "family": "solutes at the grain boundaries of a chip's metals", "design": {"metal": "Ag", "solute": "Rh", "kelvin": 900}, "subject": "A solute's segregation to high-angle grain boundaries of a metal", "method": "The DFT code: r²SCAN with PAW at 420 eV and Gaussian smearing of 0.2 eV, extrapolated to none, with spin where the host is Ni, and a starting spin on solutes that may keep one. One solute lies in a cube of 108 atoms, or at one of three high-angle boundaries in a periodic bicrystal of 88 to 100. The learned potential PET-OMat (or PET-MAD, for O and F in Ni) picks up to four sites at each, and DFT relaxes them. The boundaries' widths, the harmonic vibrations and the thermal expansion come from such a potential. White and Coghlan's isotherm combines the sites. Each energy is corrected, from DFT's stress, for the strain that the cell would release if the grain could swell or the boundary widen. The boundary's stiffness is the potential's.", "check_against_measurements": {"summary": "Fourteen pairs, eleven in Cu or Ni and one each in Al, Pt and Nb, were compared with tracer diffusion, Auger spectra, microanalysis and boundary energies (among them Divinski and co-workers' on Ag, Bi, Ge and Ni in Cu), whose methods can differ by 0.3 eV, and by 0.9 for Fe in Cu. The change between two solutes, which was tested only in Cu and Ni, was 0.28 eV off, against 0.46 for predicting no change (in Cu alone, 0.27 against 0.34), with 17 of 18 large changes in the right direction, and our values were on average 0.2 eV too strong, and up to 0.5, or 0.7 for Co in Nb, a metal that isn't offered because one of our boundaries in it is unsound. The measured values were about 0.6 of ours, so the error grows with the strength, and none stronger than −1.1 eV was checked outside Fe. In Fe, which isn't offered, ten pairs did worse than predicting no change (0.55 against 0.35). Six more pairs, whose measurements are probably only bounds, came out 0.2 to 0.7 eV stronger than those, and nothing checks a solute in Ag, the deepest site or the added volume. The clean boundaries' energies, which the reports print, failed a check against hot metals (0.92 J/m² in Cu, against 0.63).", "properties": {"free energy of segregation to the boundaries": {"bar": "missed, with an error in a change of 0.28 eV on the fourteen pairs that we picked after seeing the measurements and before calculating, which is just at the bar and beats the 0.46 of predicting no change, and of 0.47 eV, with 12 of 18 large changes in the right direction, under the rules as first written, where predicting no change gives 0.39", "least_change_taken_as_resolved": "0.55 eV"}}, "failed": {"a clean boundary's energy": "an error in a change of 0.60 in the logarithm, against a bar of 0.30 and 0.50 for predicting no change"}}, "limits": "Three ordered boundaries stand for a polycrystal's. The sites fill independently, so solutes neither attract nor repel one another, beyond their own images 7 to 10 Å away. Whether the solute would dissolve or precipitate isn't tested. A site is set aside if the boundary rebuilds around it and stays so without the solute. In the small cell one grain can slide about 1 Å towards a solute. Such sites are kept, and their number is rough. A solute with no preference comes out near −0.05 eV, since the sites that are counted can make several monolayers. A solute with spin starts from one state in each cell, and no lower one is sought. In test cells of non-magnetic metals, of which only Cu's had a grain boundary, other starts lowered none by more than 0.13 eV, except Co in Au (0.7 eV).", "values": [{"property": "volume that one dissolved atom adds", "value": -4.605, "unit": "Å³"}, {"property": "free energy of segregation to the boundaries", "value": -0.038, "unit": "eV"}, {"property": "segregation energy at the deepest site that was calculated", "value": -0.015, "unit": "eV"}], "free_energy_of_segregation_eV_by_kelvin": {"400": -0.009, "500": -0.012, "600": -0.016, "700": -0.022, "800": -0.029, "900": -0.038}, "report": "Ag is fcc here, with a = 4.105 Å and a bulk modulus of 102 GPa.\nIn the grain, Rh (in place of one Ag, 12 neighbours at 2.87 Å and the next at 4.11) changes the volume by -4.60 Å³, or -27% of one Ag atom's. The learned potential PET-OMat relaxed that cell, and r²SCAN's forces on it were too small to ask for a further step.\nThe energy to move one Rh from the grain to each site, without vibrations, so that a negative one attracts it. The learned potential PET-OMat picked and first relaxed these sites, and r²SCAN in the DFT code relaxed them further wherever its forces asked for that. A site's number names a place in that clean boundary, and is the same for every solute in this metal. Its count can take in other sites that are nearly alike.\n  Σ5(210) tilt, clean 0.58 J/m² at 0 K:\n    +0.01 eV, counted as 10.6 sites/nm² (in place of one Ag, 0.0 Å from site 6, 12 neighbours at 2.74–2.95 Å and the next at 4.05)\n    +0.09 eV, counted as 10.6 sites/nm² (in place of one Ag, 0.0 Å from site 4, 12 neighbours at 2.76–3.01 Å and the next at 4.02)\n    +0.20 eV, counted as 10.6 sites/nm² (in place of one Ag, 0.2 Å from site 2, 11 neighbours at 2.77–2.94 Å and the next at 3.99)\n    +0.23 eV, counted as 5.3 sites/nm² (interstitial, 11 neighbours at 2.59–3.30 Å and the next at 4.11)\n  Σ9(221) tilt, clean 0.45 J/m² at 0 K:\n    -0.02 eV, counted as 11.9 sites/nm² (in place of one Ag, 0.0 Å from site 8, with like sites only 2.90 Å apart, 12 neighbours at 2.80–2.88 Å and the next at 4.05)\n    +0.06 eV, counted as 4.0 sites/nm² (in place of one Ag, 0.0 Å from site 10, with like sites only 2.90 Å apart, 12 neighbours at 2.82–2.90 Å and the next at 4.07)\n    +0.09 eV, counted as 7.9 sites/nm² (in place of one Ag, 0.1 Å from site 7, with like sites only 2.90 Å apart, 11 neighbours at 2.80–2.88 Å and the next at 4.06)\n  Σ5(100) twist, clean 0.47 J/m² at 0 K:\n    -0.00 eV, counted as 9.5 sites/nm² (in place of one Ag, 0.0 Å from site 4, 12 neighbours at 2.82–2.89 Å and the next at 4.05)\n    +0.00 eV, counted as 14.2 sites/nm² (in place of one Ag, 0.0 Å from site 3, with like sites only 2.85 Å apart, 12 neighbours at 2.81–2.98 Å and the next at 4.07)\n    +0.15 eV, counted as 19.0 sites/nm² (in place of one Ag, 0.1 Å from site 1, with like sites only 2.71 Å apart, 10 neighbours at 2.66–2.96 Å and the next at 3.81)\n    +0.61 eV, counted as 4.7 sites/nm² (interstitial, with the grains slid, 11 neighbours at 2.61–3.23 Å and the next at 3.92)\nTo the three boundaries together, at 900 K and a quarter of a monolayer, the free energy of segregation is -0.04 eV. It would be -0.04 without the vibrations and thermal expansion, which are the learned potential's, on the structures that it relaxed.", "cells": [{"cell": "clean grain", "dft_version": "0.2.0", "k_mesh": [6, 6, 6], "energy_eV": -821225.5032094361, "stress_GPa": [[0.0319, -0.0, 0.0], [-0.0, 0.0319, -0.0], [0.0, -0.0, 0.0319]], "total_site_moment_bohr_magnetons": 0.0, "start_made_by": "the ideal lattice", "start_angstrom": {"symbols": ["Ag", "Ag", "Ag", "Ag", "Ag", "Ag", "Ag", "Ag", "Ag", "Ag", "Ag", "Ag", "Ag", "Ag", "Ag", "Ag", "Ag", "Ag", "Ag", "Ag", "Ag", "Ag", "Ag", "Ag", "Ag", "Ag", "Ag", "Ag", "Ag", "Ag", "Ag", "Ag", "Ag", "Ag", "Ag", "Ag", "Ag", "Ag", "Ag", "Ag", "Ag", "Ag", "Ag", "Ag", "Ag", "Ag", "Ag", "Ag", "Ag", "Ag", "Ag", "Ag", "Ag", "Ag", "Ag", "Ag", "Ag", "Ag", "Ag", "Ag", "Ag", "Ag", "Ag", "Ag", "Ag", "Ag", "Ag", "Ag", "Ag", "Ag", "Ag", "Ag", "Ag", "Ag", "Ag", "Ag", "Ag", "Ag", "Ag", "Ag", "Ag", "Ag", "Ag", "Ag", "Ag", "Ag", "Ag", "Ag", "Ag", "Ag", "Ag", "Ag", "Ag", "Ag", "Ag", "Ag", "Ag", "Ag", "Ag", "Ag", "Ag", "Ag", "Ag", "Ag", "Ag", "Ag", "Ag", "Ag"], "cell": [[12.3144, 0.0, 0.0], [0.0, 12.3144, 0.0], [0.0, 0.0, 12.3144]], "positions": [[0.0, 0.0, 0.0], [0.0, 2.0524, 2.0524], [2.0524, 0.0, 2.0524], [2.0524, 2.0524, 0.0], [0.0, 0.0, 4.1048], [0.0, 2.0524, 6.1572], [2.0524, 0.0, 6.1572], [2.0524, 2.0524, 4.1048], [0.0, 0.0, 8.2096], [0.0, 2.0524, 10.262], [2.0524, 0.0, 10.262], [2.0524, 2.0524, 8.2096], [0.0, 4.1048, 0.0], [0.0, 6.1572, 2.0524], [2.0524, 4.1048, 2.0524], [2.0524, 6.1572, 0.0], [0.0, 4.1048, 4.1048], [0.0, 6.1572, 6.1572], [2.0524, 4.1048, 6.1572], [2.0524, 6.1572, 4.1048], [0.0, 4.1048, 8.2096], [0.0, 6.1572, 10.262], [2.0524, 4.1048, 10.262], [2.0524, 6.1572, 8.2096], [0.0, 8.2096, 0.0], [0.0, 10.262, 2.0524], [2.0524, 8.2096, 2.0524], [2.0524, 10.262, 0.0], [0.0, 8.2096, 4.1048], [0.0, 10.262, 6.1572], [2.0524, 8.2096, 6.1572], [2.0524, 10.262, 4.1048], [0.0, 8.2096, 8.2096], [0.0, 10.262, 10.262], [2.0524, 8.2096, 10.262], [2.0524, 10.262, 8.2096], [4.1048, 0.0, 0.0], [4.1048, 2.0524, 2.0524], [6.1572, 0.0, 2.0524], [6.1572, 2.0524, 0.0], [4.1048, 0.0, 4.1048], [4.1048, 2.0524, 6.1572], [6.1572, 0.0, 6.1572], [6.1572, 2.0524, 4.1048], [4.1048, 0.0, 8.2096], [4.1048, 2.0524, 10.262], [6.1572, 0.0, 10.262], [6.1572, 2.0524, 8.2096], [4.1048, 4.1048, 0.0], [4.1048, 6.1572, 2.0524], [6.1572, 4.1048, 2.0524], [6.1572, 6.1572, 0.0], [4.1048, 4.1048, 4.1048], [4.1048, 6.1572, 6.1572], [6.1572, 4.1048, 6.1572], [6.1572, 6.1572, 4.1048], [4.1048, 4.1048, 8.2096], [4.1048, 6.1572, 10.262], [6.1572, 4.1048, 10.262], [6.1572, 6.1572, 8.2096], [4.1048, 8.2096, 0.0], [4.1048, 10.262, 2.0524], [6.1572, 8.2096, 2.0524], [6.1572, 10.262, 0.0], [4.1048, 8.2096, 4.1048], [4.1048, 10.262, 6.1572], [6.1572, 8.2096, 6.1572], [6.1572, 10.262, 4.1048], [4.1048, 8.2096, 8.2096], [4.1048, 10.262, 10.262], [6.1572, 8.2096, 10.262], [6.1572, 10.262, 8.2096], [8.2096, 0.0, 0.0], [8.2096, 2.0524, 2.0524], [10.262, 0.0, 2.0524], [10.262, 2.0524, 0.0], [8.2096, 0.0, 4.1048], [8.2096, 2.0524, 6.1572], [10.262, 0.0, 6.1572], [10.262, 2.0524, 4.1048], [8.2096, 0.0, 8.2096], [8.2096, 2.0524, 10.262], [10.262, 0.0, 10.262], [10.262, 2.0524, 8.2096], [8.2096, 4.1048, 0.0], [8.2096, 6.1572, 2.0524], [10.262, 4.1048, 2.0524], [10.262, 6.1572, 0.0], [8.2096, 4.1048, 4.1048], [8.2096, 6.1572, 6.1572], [10.262, 4.1048, 6.1572], [10.262, 6.1572, 4.1048], [8.2096, 4.1048, 8.2096], [8.2096, 6.1572, 10.262], [10.262, 4.1048, 10.262], [10.262, 6.1572, 8.2096], [8.2096, 8.2096, 0.0], [8.2096, 10.262, 2.0524], [10.262, 8.2096, 2.0524], [10.262, 10.262, 0.0], [8.2096, 8.2096, 4.1048], [8.2096, 10.262, 6.1572], [10.262, 8.2096, 6.1572], [10.262, 10.262, 4.1048], [8.2096, 8.2096, 8.2096], [8.2096, 10.262, 10.262], [10.262, 8.2096, 10.262], [10.262, 10.262, 8.2096]]}, "relaxed_by_dft_angstrom": {"symbols": ["Ag", "Ag", "Ag", "Ag", "Ag", "Ag", "Ag", "Ag", "Ag", "Ag", "Ag", "Ag", "Ag", "Ag", "Ag", "Ag", "Ag", "Ag", "Ag", "Ag", "Ag", "Ag", "Ag", "Ag", "Ag", "Ag", "Ag", "Ag", "Ag", "Ag", "Ag", "Ag", "Ag", "Ag", "Ag", "Ag", "Ag", "Ag", "Ag", "Ag", "Ag", "Ag", "Ag", "Ag", "Ag", "Ag", "Ag", "Ag", "Ag", "Ag", "Ag", "Ag", "Ag", "Ag", "Ag", "Ag", "Ag", "Ag", "Ag", "Ag", "Ag", "Ag", "Ag", "Ag", "Ag", "Ag", "Ag", "Ag", "Ag", "Ag", "Ag", "Ag", "Ag", "Ag", "Ag", "Ag", "Ag", "Ag", "Ag", "Ag", "Ag", "Ag", "Ag", "Ag", "Ag", "Ag", "Ag", "Ag", "Ag", "Ag", "Ag", "Ag", "Ag", "Ag", "Ag", "Ag", "Ag", "Ag", "Ag", "Ag", "Ag", "Ag", "Ag", "Ag", "Ag", "Ag", "Ag", "Ag"], "cell": [[12.3144, 0.0, 0.0], [0.0, 12.3144, 0.0], [0.0, 0.0, 12.3144]], "positions": [[0.0, 0.0, 0.0], [0.0, 2.0524, 2.0524], [2.0524, 0.0, 2.0524], [2.0524, 2.0524, 0.0], [0.0, 0.0, 4.1048], [0.0, 2.0524, 6.1572], [2.0524, 0.0, 6.1572], [2.0524, 2.0524, 4.1048], [0.0, 0.0, 8.2096], [0.0, 2.0524, 10.262], [2.0524, 0.0, 10.262], [2.0524, 2.0524, 8.2096], [0.0, 4.1048, 0.0], [0.0, 6.1572, 2.0524], [2.0524, 4.1048, 2.0524], [2.0524, 6.1572, 0.0], [0.0, 4.1048, 4.1048], [0.0, 6.1572, 6.1572], [2.0524, 4.1048, 6.1572], [2.0524, 6.1572, 4.1048], [0.0, 4.1048, 8.2096], [0.0, 6.1572, 10.262], [2.0524, 4.1048, 10.262], [2.0524, 6.1572, 8.2096], [0.0, 8.2096, 0.0], [0.0, 10.262, 2.0524], [2.0524, 8.2096, 2.0524], [2.0524, 10.262, 0.0], [0.0, 8.2096, 4.1048], [0.0, 10.262, 6.1572], [2.0524, 8.2096, 6.1572], [2.0524, 10.262, 4.1048], [0.0, 8.2096, 8.2096], [0.0, 10.262, 10.262], [2.0524, 8.2096, 10.262], [2.0524, 10.262, 8.2096], [4.1048, 0.0, 0.0], [4.1048, 2.0524, 2.0524], [6.1572, 0.0, 2.0524], [6.1572, 2.0524, 0.0], [4.1048, 0.0, 4.1048], [4.1048, 2.0524, 6.1572], [6.1572, 0.0, 6.1572], [6.1572, 2.0524, 4.1048], [4.1048, 0.0, 8.2096], [4.1048, 2.0524, 10.262], [6.1572, 0.0, 10.262], [6.1572, 2.0524, 8.2096], [4.1048, 4.1048, 0.0], [4.1048, 6.1572, 2.0524], [6.1572, 4.1048, 2.0524], [6.1572, 6.1572, 0.0], [4.1048, 4.1048, 4.1048], [4.1048, 6.1572, 6.1572], [6.1572, 4.1048, 6.1572], [6.1572, 6.1572, 4.1048], [4.1048, 4.1048, 8.2096], [4.1048, 6.1572, 10.262], [6.1572, 4.1048, 10.262], [6.1572, 6.1572, 8.2096], [4.1048, 8.2096, 0.0], [4.1048, 10.262, 2.0524], [6.1572, 8.2096, 2.0524], [6.1572, 10.262, 0.0], [4.1048, 8.2096, 4.1048], [4.1048, 10.262, 6.1572], [6.1572, 8.2096, 6.1572], [6.1572, 10.262, 4.1048], [4.1048, 8.2096, 8.2096], [4.1048, 10.262, 10.262], [6.1572, 8.2096, 10.262], [6.1572, 10.262, 8.2096], [8.2096, 0.0, 0.0], [8.2096, 2.0524, 2.0524], [10.262, 0.0, 2.0524], [10.262, 2.0524, 0.0], [8.2096, 0.0, 4.1048], [8.2096, 2.0524, 6.1572], [10.262, 0.0, 6.1572], [10.262, 2.0524, 4.1048], [8.2096, 0.0, 8.2096], [8.2096, 2.0524, 10.262], [10.262, 0.0, 10.262], [10.262, 2.0524, 8.2096], [8.2096, 4.1048, 0.0], [8.2096, 6.1572, 2.0524], [10.262, 4.1048, 2.0524], [10.262, 6.1572, 0.0], [8.2096, 4.1048, 4.1048], [8.2096, 6.1572, 6.1572], [10.262, 4.1048, 6.1572], [10.262, 6.1572, 4.1048], [8.2096, 4.1048, 8.2096], [8.2096, 6.1572, 10.262], [10.262, 4.1048, 10.262], [10.262, 6.1572, 8.2096], [8.2096, 8.2096, 0.0], [8.2096, 10.262, 2.0524], [10.262, 8.2096, 2.0524], [10.262, 10.262, 0.0], [8.2096, 8.2096, 4.1048], [8.2096, 10.262, 6.1572], [10.262, 8.2096, 6.1572], [10.262, 10.262, 4.1048], [8.2096, 8.2096, 8.2096], [8.2096, 10.262, 10.262], [10.262, 8.2096, 10.262], [10.262, 10.262, 8.2096]]}}, {"cell": "grain with one Rh", "site": "in place of one Ag, 12 neighbours at 2.87 Å and the next at 4.11", "energy_from_the_grain_eV": 0.0, "k_mesh": [6, 6, 6], "energy_eV": -820036.2526065954, "stress_GPa": [[0.2839, 0.0, -0.0], [0.0, 0.2839, -0.0], [-0.0, -0.0, 0.2839]], "total_site_moment_bohr_magnetons": 0.0, "start_made_by": "relaxation in the learned potential PET-OMat", "start_angstrom": {"symbols": ["Rh", "Ag", "Ag", "Ag", "Ag", "Ag", "Ag", "Ag", "Ag", "Ag", "Ag", "Ag", "Ag", "Ag", "Ag", "Ag", "Ag", "Ag", "Ag", "Ag", "Ag", "Ag", "Ag", "Ag", "Ag", "Ag", "Ag", "Ag", "Ag", "Ag", "Ag", "Ag", "Ag", "Ag", "Ag", "Ag", "Ag", "Ag", "Ag", "Ag", "Ag", "Ag", "Ag", "Ag", "Ag", "Ag", "Ag", "Ag", "Ag", "Ag", "Ag", "Ag", "Ag", "Ag", "Ag", "Ag", "Ag", "Ag", "Ag", "Ag", "Ag", "Ag", "Ag", "Ag", "Ag", "Ag", "Ag", "Ag", "Ag", "Ag", "Ag", "Ag", "Ag", "Ag", "Ag", "Ag", "Ag", "Ag", "Ag", "Ag", "Ag", "Ag", "Ag", "Ag", "Ag", "Ag", "Ag", "Ag", "Ag", "Ag", "Ag", "Ag", "Ag", "Ag", "Ag", "Ag", "Ag", "Ag", "Ag", "Ag", "Ag", "Ag", "Ag", "Ag", "Ag", "Ag", "Ag", "Ag"], "cell": [[12.3144, 0.0, 0.0], [0.0, 12.3144, 0.0], [0.0, 0.0, 12.3144]], "positions": [[0.001141, 0.002503, 0.005775], [0.001141, 2.030275, 2.033547], [2.028913, 0.002503, 2.033547], [2.028913, 2.030275, 0.005775], [0.001141, 0.002503, 4.113829], [0.001141, 2.054592, 6.162975], [2.053231, 0.002503, 6.162975], [2.049593, 2.050955, 4.106289], [0.001141, 0.002503, 8.212121], [0.001141, 2.030275, 10.292404], [2.028913, 0.002503, 10.292404], [2.049593, 2.050955, 8.219661], [0.001141, 4.110557, 0.005775], [0.001141, 6.159703, 2.057864], [2.049593, 4.103017, 2.054227], [2.053231, 6.159703, 0.005775], [0.001141, 4.097127, 4.100399], [0.001141, 6.159703, 6.162975], [2.050585, 4.10564, 6.162975], [2.050585, 6.159703, 4.108912], [0.001141, 4.097127, 8.225551], [0.001141, 6.159703, 10.268086], [2.049593, 4.103017, 10.271723], [2.050585, 6.159703, 8.217038], [0.001141, 8.208849, 0.005775], [0.001141, 10.289132, 2.033547], [2.049593, 8.216389, 2.054227], [2.028913, 10.289132, 0.005775], [0.001141, 8.222279, 4.100399], [0.001141, 10.264814, 6.162975], [2.050585, 8.213766, 6.162975], [2.049593, 10.268451, 4.106289], [0.001141, 8.222279, 8.225551], [0.001141, 10.289132, 10.292404], [2.049593, 8.216389, 10.271723], [2.049593, 10.268451, 8.219661], [4.109195, 0.002503, 0.005775], [4.101655, 2.050955, 2.054227], [6.158341, 0.002503, 2.057864], [6.158341, 2.054592, 0.005775], [4.095765, 0.002503, 4.100399], [4.104278, 2.051947, 6.162975], [6.158341, 0.002503, 6.162975], [6.158341, 2.051947, 4.108912], [4.095765, 0.002503, 8.225551], [4.101655, 2.050955, 10.271723], [6.158341, 0.002503, 10.268086], [6.158341, 2.051947, 8.217038], [4.095765, 4.097127, 0.005775], [4.104278, 6.159703, 2.055219], [6.158341, 4.10564, 2.055219], [6.158341, 6.159703, 0.005775], [4.103457, 4.104819, 4.108091], [4.104191, 6.159703, 6.162975], [6.158341, 4.105552, 6.162975], [6.158341, 6.159703, 4.108824], [4.103457, 4.104819, 8.217859], [4.104278, 6.159703, 10.270731], [6.158341, 4.10564, 10.270731], [6.158341, 6.159703, 8.217126], [4.095765, 8.222279, 0.005775], [4.101655, 10.268451, 2.054227], [6.158341, 8.213766, 2.055219], [6.158341, 10.264814, 0.005775], [4.103457, 8.214587, 4.108091], [4.104278, 10.267459, 6.162975], [6.158341, 8.213854, 6.162975], [6.158341, 10.267459, 4.108912], [4.103457, 8.214587, 8.217859], [4.101655, 10.268451, 10.271723], [6.158341, 8.213766, 10.270731], [6.158341, 10.267459, 8.217038], [8.207488, 0.002503, 0.005775], [8.215027, 2.050955, 2.054227], [10.28777, 0.002503, 2.033547], [10.28777, 2.030275, 0.005775], [8.220917, 0.002503, 4.100399], [8.212405, 2.051947, 6.162975], [10.263452, 0.002503, 6.162975], [10.267089, 2.050955, 4.106289], [8.220917, 0.002503, 8.225551], [8.215027, 2.050955, 10.271723], [10.28777, 0.002503, 10.292404], [10.267089, 2.050955, 8.219661], [8.220917, 4.097127, 0.005775], [8.212405, 6.159703, 2.055219], [10.267089, 4.103017, 2.054227], [10.263452, 6.159703, 0.005775], [8.213226, 4.104819, 4.108091], [8.212492, 6.159703, 6.162975], [10.266098, 4.10564, 6.162975], [10.266098, 6.159703, 4.108912], [8.213226, 4.104819, 8.217859], [8.212405, 6.159703, 10.270731], [10.267089, 4.103017, 10.271723], [10.266098, 6.159703, 8.217038], [8.220917, 8.222279, 0.005775], [8.215027, 10.268451, 2.054227], [10.267089, 8.216389, 2.054227], [10.28777, 10.289132, 0.005775], [8.213226, 8.214587, 4.108091], [8.212405, 10.267459, 6.162975], [10.266098, 8.213766, 6.162975], [10.267089, 10.268451, 4.106289], [8.213226, 8.214587, 8.217859], [8.215027, 10.268451, 10.271723], [10.267089, 8.216389, 10.271723], [10.267089, 10.268451, 8.219661]]}, "relaxed_by_dft_angstrom": {"symbols": ["Rh", "Ag", "Ag", "Ag", "Ag", "Ag", "Ag", "Ag", "Ag", "Ag", "Ag", "Ag", "Ag", "Ag", "Ag", "Ag", "Ag", "Ag", "Ag", "Ag", "Ag", "Ag", "Ag", "Ag", "Ag", "Ag", "Ag", "Ag", "Ag", "Ag", "Ag", "Ag", "Ag", "Ag", "Ag", "Ag", "Ag", "Ag", "Ag", "Ag", "Ag", "Ag", "Ag", "Ag", "Ag", "Ag", "Ag", "Ag", "Ag", "Ag", "Ag", "Ag", "Ag", "Ag", "Ag", "Ag", "Ag", "Ag", "Ag", "Ag", "Ag", "Ag", "Ag", "Ag", "Ag", "Ag", "Ag", "Ag", "Ag", "Ag", "Ag", "Ag", "Ag", "Ag", "Ag", "Ag", "Ag", "Ag", "Ag", "Ag", "Ag", "Ag", "Ag", "Ag", "Ag", "Ag", "Ag", "Ag", "Ag", "Ag", "Ag", "Ag", "Ag", "Ag", "Ag", "Ag", "Ag", "Ag", "Ag", "Ag", "Ag", "Ag", "Ag", "Ag", "Ag", "Ag", "Ag", "Ag"], "cell": [[12.3144, 0.0, 0.0], [0.0, 12.3144, 0.0], [0.0, 0.0, 12.3144]], "positions": [[0.001141, 0.002503, 0.005775], [0.001141, 2.030275, 2.033547], [2.028913, 0.002503, 2.033547], [2.028913, 2.030275, 0.005775], [0.001141, 0.002503, 4.113829], [0.001141, 2.054592, 6.162975], [2.05323, 0.002503, 6.162975], [2.049593, 2.050955, 4.106289], [0.001141, 0.002503, 8.212121], [0.001141, 2.030275, 10.292404], [2.028913, 0.002503, 10.292404], [2.049593, 2.050955, 8.219661], [0.001141, 4.110557, 0.005775], [0.001141, 6.159703, 2.057864], [2.049593, 4.103017, 2.054227], [2.05323, 6.159703, 0.005775], [0.001141, 4.097127, 4.100399], [0.001141, 6.159703, 6.162975], [2.050585, 4.10564, 6.162975], [2.050585, 6.159703, 4.108912], [0.001141, 4.097127, 8.225551], [0.001141, 6.159703, 10.268086], [2.049593, 4.103017, 10.271723], [2.050585, 6.159703, 8.217038], [0.001141, 8.208849, 0.005775], [0.001141, 10.289132, 2.033547], [2.049593, 8.216389, 2.054227], [2.028913, 10.289132, 0.005775], [0.001141, 8.222279, 4.100399], [0.001141, 10.264814, 6.162975], [2.050585, 8.213766, 6.162975], [2.049593, 10.268451, 4.106289], [0.001141, 8.222279, 8.225551], [0.001141, 10.289132, 10.292404], [2.049593, 8.216389, 10.271723], [2.049593, 10.268451, 8.219661], [4.109195, 0.002503, 0.005775], [4.101655, 2.050955, 2.054227], [6.158341, 0.002503, 2.057864], [6.158341, 2.054592, 0.005775], [4.095765, 0.002503, 4.100399], [4.104278, 2.051947, 6.162975], [6.158341, 0.002503, 6.162975], [6.158341, 2.051947, 4.108912], [4.095765, 0.002503, 8.225551], [4.101655, 2.050955, 10.271723], [6.158341, 0.002503, 10.268086], [6.158341, 2.051947, 8.217038], [4.095765, 4.097127, 0.005775], [4.104278, 6.159703, 2.055219], [6.158341, 4.10564, 2.055219], [6.158341, 6.159703, 0.005775], [4.103457, 4.104819, 4.108091], [4.10419, 6.159703, 6.162975], [6.158341, 4.105552, 6.162975], [6.158341, 6.159703, 4.108824], [4.103457, 4.104819, 8.217859], [4.104278, 6.159703, 10.270731], [6.158341, 4.10564, 10.270731], [6.158341, 6.159703, 8.217126], [4.095765, 8.222279, 0.005775], [4.101655, 10.268451, 2.054227], [6.158341, 8.213766, 2.055219], [6.158341, 10.264814, 0.005775], [4.103457, 8.214587, 4.108091], [4.104278, 10.267459, 6.162975], [6.158341, 8.213854, 6.162975], [6.158341, 10.267459, 4.108912], [4.103457, 8.214587, 8.217859], [4.101655, 10.268451, 10.271723], [6.158341, 8.213766, 10.270731], [6.158341, 10.267459, 8.217038], [8.207487, 0.002503, 0.005775], [8.215027, 2.050955, 2.054227], [10.28777, 0.002503, 2.033547], [10.28777, 2.030275, 0.005775], [8.220917, 0.002503, 4.100399], [8.212404, 2.051947, 6.162975], [10.263452, 0.002503, 6.162975], [10.267089, 2.050955, 4.106289], [8.220917, 0.002503, 8.225551], [8.215027, 2.050955, 10.271723], [10.28777, 0.002503, 10.292404], [10.267089, 2.050955, 8.219661], [8.220917, 4.097127, 0.005775], [8.212404, 6.159703, 2.055219], [10.267089, 4.103017, 2.054227], [10.263452, 6.159703, 0.005775], [8.213225, 4.104819, 4.108091], [8.212492, 6.159703, 6.162975], [10.266097, 4.10564, 6.162975], [10.266097, 6.159703, 4.108912], [8.213225, 4.104819, 8.217859], [8.212404, 6.159703, 10.270731], [10.267089, 4.103017, 10.271723], [10.266097, 6.159703, 8.217038], [8.220917, 8.222279, 0.005775], [8.215027, 10.268451, 2.054227], [10.267089, 8.216389, 2.054227], [10.28777, 10.289132, 0.005775], [8.213225, 8.214587, 4.108091], [8.212404, 10.267459, 6.162975], [10.266097, 8.213766, 6.162975], [10.267089, 10.268451, 4.106289], [8.213225, 8.214587, 8.217859], [8.215027, 10.268451, 10.271723], [10.267089, 8.216389, 10.271723], [10.267089, 10.268451, 8.219661]]}}, {"cell": "clean Σ5(210) tilt boundary", "dft_version": "0.2.0", "k_mesh": [4, 4, 2], "energy_eV": -669141.2362920506, "stress_GPa": [[1.3057, 0.0132, -0.051], [0.0132, 1.2014, -0.0034], [-0.051, -0.0034, -0.1308]], "total_site_moment_bohr_magnetons": 0.0, "start_made_by": "relaxation in the learned potential PET-OMat", "start_angstrom": {"symbols": ["Ag", "Ag", "Ag", "Ag", "Ag", "Ag", "Ag", "Ag", "Ag", "Ag", "Ag", "Ag", "Ag", "Ag", "Ag", "Ag", "Ag", "Ag", "Ag", "Ag", "Ag", "Ag", "Ag", "Ag", "Ag", "Ag", "Ag", "Ag", "Ag", "Ag", "Ag", "Ag", "Ag", "Ag", "Ag", "Ag", "Ag", "Ag", "Ag", "Ag", "Ag", "Ag", "Ag", "Ag", "Ag", "Ag", "Ag", "Ag", "Ag", "Ag", "Ag", "Ag", "Ag", "Ag", "Ag", "Ag", "Ag", "Ag", "Ag", "Ag", "Ag", "Ag", "Ag", "Ag", "Ag", "Ag", "Ag", "Ag", "Ag", "Ag", "Ag", "Ag", "Ag", "Ag", "Ag", "Ag", "Ag", "Ag", "Ag", "Ag", "Ag", "Ag", "Ag", "Ag", "Ag", "Ag", "Ag", "Ag"], "cell": [[8.2096, 0.0, 0.0], [0.0, 9.178612, 0.0], [-2.086607, -0.99435, 21.018016]], "positions": [[4.089024, 8.256293, 16.627989], [6.142003, 0.903099, 17.234686], [4.088238, 2.681106, 18.264628], [4.086568, -0.025591, 19.234458], [6.138613, 1.785437, 20.091038], [6.138216, -0.969937, 21.029287], [2.067226, 1.858345, 0.949521], [4.119271, 3.669373, 1.806101], [4.117601, 0.962676, 2.775931], [2.063837, 2.740683, 3.805873], [2.064415, -0.023205, 4.41257], [4.09485, 1.889257, 15.314004], [6.152598, 3.696164, 14.006377], [2.047159, 0.931087, 13.394127], [4.10083, 2.707846, 12.372194], [4.102263, 0.012988, 11.399989], [2.05052, 1.821891, 10.520279], [4.103576, 3.630794, 9.64057], [4.10501, 0.935936, 8.668365], [6.158681, 2.712695, 7.646432], [2.053241, -0.052382, 7.034182], [4.11099, 1.754525, 5.726555], [6.141424, 3.666987, 16.627989], [-0.015197, 5.492405, 17.234686], [6.140638, 7.270412, 18.264628], [6.138968, 4.563715, 19.234458], [-0.018587, 6.374743, 20.091038], [-0.018984, 3.619369, 21.029287], [4.119626, 6.447651, 0.949521], [6.171671, 8.258678, 1.806101], [6.170001, 5.551982, 2.775931], [4.116237, 7.329989, 3.805873], [4.116815, 4.566101, 4.41257], [6.14725, 6.478562, 15.314004], [-0.004602, 8.28547, 14.006377], [4.099559, 5.520393, 13.394127], [6.15323, 7.297152, 12.372194], [6.154663, 4.602294, 11.399989], [4.10292, 6.411197, 10.520279], [6.155976, 8.2201, 9.64057], [6.15741, 5.525242, 8.668365], [0.001481, 7.302001, 7.646432], [4.105641, 4.536924, 7.034182], [6.16339, 6.343831, 5.726555], [-0.015776, 8.256293, 16.627989], [2.037203, 0.903099, 17.234686], [-0.016562, 2.681106, 18.264628], [-0.018232, -0.025591, 19.234458], [2.033813, 1.785437, 20.091038], [2.033416, -0.969937, 21.029287], [6.172026, 1.858345, 0.949521], [0.014471, 3.669373, 1.806101], [0.012801, 0.962676, 2.775931], [6.168637, 2.740683, 3.805873], [6.169215, -0.023205, 4.41257], [-0.00995, 1.889257, 15.314004], [2.047798, 3.696164, 14.006377], [6.151959, 0.931087, 13.394127], [-0.00397, 2.707846, 12.372194], [-0.002537, 0.012988, 11.399989], [6.15532, 1.821891, 10.520279], [-0.001224, 3.630794, 9.64057], [0.00021, 0.935936, 8.668365], [2.053881, 2.712695, 7.646432], [6.158041, -0.052382, 7.034182], [0.00619, 1.754525, 5.726555], [2.036624, 3.666987, 16.627989], [4.089603, 5.492405, 17.234686], [2.035838, 7.270412, 18.264628], [2.034168, 4.563715, 19.234458], [4.086213, 6.374743, 20.091038], [4.085816, 3.619369, 21.029287], [0.014826, 6.447651, 0.949521], [2.066871, 8.258678, 1.806101], [2.065201, 5.551982, 2.775931], [0.011437, 7.329989, 3.805873], [0.012015, 4.566101, 4.41257], [2.04245, 6.478562, 15.314004], [4.100198, 8.28547, 14.006377], [-0.005241, 5.520393, 13.394127], [2.04843, 7.297152, 12.372194], [2.049863, 4.602294, 11.399989], [-0.00188, 6.411197, 10.520279], [2.051176, 8.2201, 9.64057], [2.05261, 5.525242, 8.668365], [4.106281, 7.302001, 7.646432], [0.000841, 4.536924, 7.034182], [2.05859, 6.343831, 5.726555]]}, "relaxed_by_dft_angstrom": {"symbols": ["Ag", "Ag", "Ag", "Ag", "Ag", "Ag", "Ag", "Ag", "Ag", "Ag", "Ag", "Ag", "Ag", "Ag", "Ag", "Ag", "Ag", "Ag", "Ag", "Ag", "Ag", "Ag", "Ag", "Ag", "Ag", "Ag", "Ag", "Ag", "Ag", "Ag", "Ag", "Ag", "Ag", "Ag", "Ag", "Ag", "Ag", "Ag", "Ag", "Ag", "Ag", "Ag", "Ag", "Ag", "Ag", "Ag", "Ag", "Ag", "Ag", "Ag", "Ag", "Ag", "Ag", "Ag", "Ag", "Ag", "Ag", "Ag", "Ag", "Ag", "Ag", "Ag", "Ag", "Ag", "Ag", "Ag", "Ag", "Ag", "Ag", "Ag", "Ag", "Ag", "Ag", "Ag", "Ag", "Ag", "Ag", "Ag", "Ag", "Ag", "Ag", "Ag", "Ag", "Ag", "Ag", "Ag", "Ag", "Ag"], "cell": [[8.2096, 0.0, 0.0], [0.0, 9.178612, 0.0], [-2.086607, -0.99435, 21.018016]], "positions": [[4.089024, 8.256293, 16.627989], [6.142003, 0.903099, 17.234686], [4.088238, 2.681106, 18.264628], [4.086568, -0.025591, 19.234458], [6.138613, 1.785437, 20.091038], [6.138216, -0.969937, 21.029287], [2.067226, 1.858345, 0.949521], [4.119271, 3.669373, 1.806101], [4.117601, 0.962676, 2.775931], [2.063837, 2.740683, 3.805873], [2.064415, -0.023205, 4.41257], [4.09485, 1.889257, 15.314004], [6.152598, 3.696164, 14.006377], [2.047159, 0.931087, 13.394127], [4.10083, 2.707846, 12.372194], [4.102263, 0.012988, 11.399989], [2.05052, 1.821891, 10.520279], [4.103576, 3.630794, 9.64057], [4.10501, 0.935936, 8.668365], [6.158681, 2.712695, 7.646432], [2.053241, -0.052382, 7.034182], [4.11099, 1.754525, 5.726555], [6.141424, 3.666987, 16.627989], [-0.015197, 5.492405, 17.234686], [6.140638, 7.270412, 18.264628], [6.138968, 4.563715, 19.234458], [-0.018587, 6.374743, 20.091038], [-0.018984, 3.619369, 21.029287], [4.119626, 6.447651, 0.949521], [6.171671, 8.258679, 1.806101], [6.170001, 5.551982, 2.775931], [4.116237, 7.329989, 3.805873], [4.116815, 4.566101, 4.41257], [6.14725, 6.478563, 15.314004], [-0.004602, 8.28547, 14.006377], [4.099559, 5.520393, 13.394127], [6.15323, 7.297152, 12.372194], [6.154663, 4.602294, 11.399989], [4.10292, 6.411197, 10.520279], [6.155976, 8.2201, 9.64057], [6.15741, 5.525242, 8.668365], [0.001481, 7.302001, 7.646432], [4.105641, 4.536924, 7.034182], [6.16339, 6.343831, 5.726555], [-0.015776, 8.256293, 16.627989], [2.037203, 0.903099, 17.234686], [-0.016562, 2.681106, 18.264628], [-0.018232, -0.025591, 19.234458], [2.033813, 1.785437, 20.091038], [2.033416, -0.969937, 21.029287], [6.172026, 1.858345, 0.949521], [0.014471, 3.669373, 1.806101], [0.012801, 0.962676, 2.775931], [6.168637, 2.740683, 3.805873], [6.169215, -0.023205, 4.41257], [-0.00995, 1.889257, 15.314004], [2.047798, 3.696164, 14.006377], [6.151959, 0.931087, 13.394127], [-0.00397, 2.707846, 12.372194], [-0.002537, 0.012988, 11.399989], [6.15532, 1.821891, 10.520279], [-0.001224, 3.630794, 9.64057], [0.00021, 0.935936, 8.668365], [2.053881, 2.712695, 7.646432], [6.158041, -0.052382, 7.034182], [0.00619, 1.754525, 5.726555], [2.036624, 3.666987, 16.627989], [4.089603, 5.492405, 17.234686], [2.035838, 7.270412, 18.264628], [2.034168, 4.563715, 19.234458], [4.086213, 6.374743, 20.091038], [4.085816, 3.619369, 21.029287], [0.014826, 6.447651, 0.949521], [2.066871, 8.258679, 1.806101], [2.065201, 5.551982, 2.775931], [0.011437, 7.329989, 3.805873], [0.012015, 4.566101, 4.41257], [2.04245, 6.478563, 15.314004], [4.100198, 8.28547, 14.006377], [-0.005241, 5.520393, 13.394127], [2.04843, 7.297152, 12.372194], [2.049863, 4.602294, 11.399989], [-0.00188, 6.411197, 10.520279], [2.051176, 8.2201, 9.64057], [2.05261, 5.525242, 8.668365], [4.106281, 7.302001, 7.646432], [0.000841, 4.536924, 7.034182], [2.05859, 6.343831, 5.726555]]}}, {"cell": "Σ5(210) tilt boundary with one Rh", "site": "in place of one Ag, 0.0 Å from site 6, 12 neighbours at 2.74–2.95 Å and the next at 4.05", "energy_from_the_grain_eV": 0.008, "k_mesh": [4, 4, 2], "energy_eV": -667951.9776979338, "stress_GPa": [[1.5206, 0.012, -0.0427], [0.012, 1.5376, -0.018], [-0.0427, -0.018, 0.159]], "total_site_moment_bohr_magnetons": 0.0, "start_made_by": "relaxation in the learned potential PET-OMat", "start_angstrom": {"symbols": ["Ag", "Ag", "Ag", "Ag", "Ag", "Ag", "Ag", "Ag", "Ag", "Ag", "Ag", "Ag", "Ag", "Ag", "Ag", "Ag", "Ag", "Ag", "Ag", "Ag", "Ag", "Ag", "Ag", "Ag", "Ag", "Ag", "Ag", "Ag", "Ag", "Ag", "Ag", "Ag", "Ag", "Ag", "Ag", "Ag", "Ag", "Ag", "Ag", "Ag", "Ag", "Ag", "Ag", "Ag", "Ag", "Ag", "Ag", "Ag", "Ag", "Ag", "Ag", "Ag", "Ag", "Ag", "Ag", "Ag", "Ag", "Ag", "Ag", "Ag", "Ag", "Ag", "Ag", "Ag", "Ag", "Ag", "Ag", "Ag", "Ag", "Ag", "Ag", "Ag", "Ag", "Rh", "Ag", "Ag", "Ag", "Ag", "Ag", "Ag", "Ag", "Ag", "Ag", "Ag", "Ag", "Ag", "Ag", "Ag"], "cell": [[8.2096, 0.0, 0.0], [0.0, 9.178612, 0.0], [-2.086607, -0.99435, 21.018016]], "positions": [[4.086026, 8.243011, 16.646715], [6.139164, 0.887209, 17.250704], [4.086586, 2.660279, 18.28087], [4.085497, -0.057533, 19.267445], [6.135075, 1.761878, 20.105134], [6.163305, -1.000586, 21.062076], [2.06586, 1.813679, 0.967724], [4.111064, 3.657611, 1.814135], [4.09521, 0.929966, 2.769853], [2.063339, 2.753583, 3.803737], [2.064626, -0.03127, 4.400635], [4.095351, 1.886523, 15.328527], [6.153812, 3.709413, 14.017815], [2.04842, 0.946543, 13.398054], [4.102399, 2.724195, 12.379286], [4.103608, 0.0288, 11.407179], [2.052769, 1.840978, 10.521278], [4.104557, 3.651066, 9.640883], [4.10593, 0.956489, 8.670984], [6.158924, 2.735349, 7.650609], [2.054308, -0.018537, 7.028505], [4.112858, 1.770794, 5.718595], [6.138345, 3.657989, 16.641936], [-0.017795, 5.479736, 17.277698], [6.141071, 7.258091, 18.283545], [6.138892, 4.542162, 19.255801], [-0.019461, 6.359187, 20.129172], [-0.020309, 3.57998, 21.040695], [4.088851, 6.454066, 0.964779], [6.16977, 8.248724, 1.803406], [6.170172, 5.553467, 2.772636], [4.090352, 7.341614, 3.752581], [4.122305, 4.576337, 4.411589], [6.148493, 6.474052, 15.3287], [-0.002826, 8.298877, 14.012981], [4.102153, 5.536746, 13.400837], [6.153474, 7.314308, 12.37737], [6.155424, 4.619267, 11.406909], [4.104485, 6.429664, 10.52207], [6.157416, 8.241408, 9.639872], [6.157975, 5.548691, 8.669466], [0.003039, 7.326449, 7.644409], [4.109967, 4.56446, 7.033299], [6.163947, 6.384616, 5.694249], [-0.01726, 8.240316, 16.635451], [2.035179, 0.888196, 17.249623], [-0.018398, 2.662771, 18.275699], [-0.019693, -0.04371, 19.24187], [2.035045, 1.761603, 20.103837], [2.005387, -0.99978, 21.062901], [6.170165, 1.840453, 0.96103], [0.020676, 3.658, 1.81477], [0.034237, 0.929656, 2.769003], [6.1688, 2.725999, 3.77689], [6.169217, -0.030797, 4.406346], [-0.010364, 1.889499, 15.323916], [2.051403, 3.71043, 14.018116], [6.154064, 0.946476, 13.397194], [-0.001335, 2.725313, 12.377919], [-0.000314, 0.030351, 11.403436], [6.156174, 1.840674, 10.524341], [0.000948, 3.651591, 9.641877], [0.000816, 0.95763, 8.668717], [2.054197, 2.7388, 7.641051], [6.157825, -0.026106, 7.030737], [0.006482, 1.771991, 5.718101], [2.034114, 3.658146, 16.642308], [4.08651, 5.480646, 17.260899], [2.031808, 7.258435, 18.285061], [2.031763, 4.541782, 19.254867], [4.0853, 6.353513, 20.108193], [4.084139, 3.61376, 21.053252], [0.043277, 6.454323, 0.965188], [2.066156, 8.254768, 1.813939], [2.065585, 5.573324, 2.772614], [0.037624, 7.34154, 3.751773], [0.006912, 4.576629, 4.411368], [2.039969, 6.471984, 15.328906], [4.102033, 8.30024, 14.021428], [-0.004406, 5.53524, 13.397941], [2.05216, 7.313385, 12.378541], [2.052304, 4.619371, 11.40612], [0.000362, 6.430188, 10.524107], [2.052504, 8.24082, 9.639949], [2.052744, 5.545527, 8.667942], [4.105097, 7.326268, 7.644472], [-0.004207, 4.563924, 7.032888], [2.058815, 6.358795, 5.730516]]}, "relaxed_by_dft_angstrom": {"symbols": ["Ag", "Ag", "Ag", "Ag", "Ag", "Ag", "Ag", "Ag", "Ag", "Ag", "Ag", "Ag", "Ag", "Ag", "Ag", "Ag", "Ag", "Ag", "Ag", "Ag", "Ag", "Ag", "Ag", "Ag", "Ag", "Ag", "Ag", "Ag", "Ag", "Ag", "Ag", "Ag", "Ag", "Ag", "Ag", "Ag", "Ag", "Ag", "Ag", "Ag", "Ag", "Ag", "Ag", "Ag", "Ag", "Ag", "Ag", "Ag", "Ag", "Ag", "Ag", "Ag", "Ag", "Ag", "Ag", "Ag", "Ag", "Ag", "Ag", "Ag", "Ag", "Ag", "Ag", "Ag", "Ag", "Ag", "Ag", "Ag", "Ag", "Ag", "Ag", "Ag", "Ag", "Rh", "Ag", "Ag", "Ag", "Ag", "Ag", "Ag", "Ag", "Ag", "Ag", "Ag", "Ag", "Ag", "Ag", "Ag"], "cell": [[8.2096, 0.0, 0.0], [0.0, 9.178612, 0.0], [-2.086607, -0.99435, 21.018016]], "positions": [[4.086026, 8.243011, 16.646715], [6.139164, 0.887209, 17.250704], [4.086586, 2.660279, 18.28087], [4.085497, -0.057533, 19.267445], [6.135075, 1.761878, 20.105134], [6.163305, -1.000586, 21.062076], [2.06586, 1.813679, 0.967724], [4.111064, 3.657611, 1.814135], [4.09521, 0.929966, 2.769853], [2.063339, 2.753583, 3.803737], [2.064626, -0.03127, 4.400635], [4.095351, 1.886523, 15.328527], [6.153812, 3.709413, 14.017815], [2.04842, 0.946543, 13.398054], [4.102399, 2.724195, 12.379286], [4.103608, 0.0288, 11.407179], [2.052769, 1.840978, 10.521278], [4.104557, 3.651066, 9.640883], [4.10593, 0.956489, 8.670984], [6.158924, 2.735349, 7.650609], [2.054308, -0.018537, 7.028505], [4.112858, 1.770794, 5.718595], [6.138345, 3.657989, 16.641936], [-0.017795, 5.479736, 17.277698], [6.141071, 7.258091, 18.283545], [6.138892, 4.542162, 19.255801], [-0.019461, 6.359187, 20.129172], [-0.020309, 3.57998, 21.040695], [4.088851, 6.454066, 0.964779], [6.16977, 8.248724, 1.803406], [6.170172, 5.553467, 2.772636], [4.090352, 7.341614, 3.752581], [4.122305, 4.576337, 4.411589], [6.148493, 6.474052, 15.3287], [-0.002826, 8.298877, 14.012981], [4.102153, 5.536746, 13.400837], [6.153474, 7.314308, 12.37737], [6.155424, 4.619267, 11.406909], [4.104485, 6.429664, 10.52207], [6.157416, 8.241408, 9.639872], [6.157975, 5.548691, 8.669466], [0.003039, 7.326449, 7.644409], [4.109967, 4.56446, 7.033299], [6.163947, 6.384616, 5.694249], [-0.01726, 8.240316, 16.635451], [2.035179, 0.888196, 17.249623], [-0.018398, 2.662771, 18.275699], [-0.019693, -0.04371, 19.24187], [2.035045, 1.761603, 20.103837], [2.005387, -0.99978, 21.062901], [6.170165, 1.840453, 0.96103], [0.020676, 3.658, 1.81477], [0.034237, 0.929656, 2.769003], [6.1688, 2.725999, 3.77689], [6.169217, -0.030797, 4.406346], [-0.010364, 1.889499, 15.323916], [2.051403, 3.71043, 14.018116], [6.154064, 0.946476, 13.397194], [-0.001335, 2.725313, 12.377919], [-0.000314, 0.030351, 11.403436], [6.156174, 1.840674, 10.524341], [0.000948, 3.651591, 9.641877], [0.000816, 0.95763, 8.668717], [2.054197, 2.7388, 7.641051], [6.157825, -0.026106, 7.030737], [0.006482, 1.771991, 5.718101], [2.034114, 3.658146, 16.642308], [4.08651, 5.480646, 17.260899], [2.031808, 7.258435, 18.285061], [2.031763, 4.541782, 19.254867], [4.0853, 6.353513, 20.108193], [4.084139, 3.61376, 21.053252], [0.043277, 6.454323, 0.965188], [2.066156, 8.254768, 1.813939], [2.065585, 5.573324, 2.772614], [0.037624, 7.34154, 3.751773], [0.006912, 4.576629, 4.411368], [2.039969, 6.471984, 15.328906], [4.102033, 8.30024, 14.021428], [-0.004406, 5.53524, 13.397941], [2.05216, 7.313385, 12.378541], [2.052304, 4.619371, 11.40612], [0.000362, 6.430188, 10.524107], [2.052504, 8.24082, 9.639949], [2.052744, 5.545527, 8.667942], [4.105097, 7.326268, 7.644472], [-0.004207, 4.563924, 7.032888], [2.058815, 6.358795, 5.730516]]}}, {"cell": "Σ5(210) tilt boundary with one Rh", "site": "in place of one Ag, 0.0 Å from site 4, 12 neighbours at 2.76–3.01 Å and the next at 4.02", "energy_from_the_grain_eV": 0.094, "k_mesh": [4, 4, 2], "energy_eV": -667951.8920668905, "stress_GPa": [[1.5041, 0.0109, -0.0412], [0.0109, 1.4842, -0.007], [-0.0412, -0.007, 0.1502]], "total_site_moment_bohr_magnetons": 0.0, "start_made_by": "relaxation in the learned potential PET-OMat", "start_angstrom": {"symbols": ["Ag", "Ag", "Ag", "Ag", "Ag", "Ag", "Ag", "Ag", "Ag", "Ag", "Ag", "Ag", "Ag", "Ag", "Ag", "Ag", "Ag", "Ag", "Ag", "Ag", "Ag", "Ag", "Ag", "Ag", "Ag", "Ag", "Ag", "Ag", "Ag", "Ag", "Ag", "Ag", "Ag", "Ag", "Ag", "Ag", "Rh", "Ag", "Ag", "Ag", "Ag", "Ag", "Ag", "Ag", "Ag", "Ag", "Ag", "Ag", "Ag", "Ag", "Ag", "Ag", "Ag", "Ag", "Ag", "Ag", "Ag", "Ag", "Ag", "Ag", "Ag", "Ag", "Ag", "Ag", "Ag", "Ag", "Ag", "Ag", "Ag", "Ag", "Ag", "Ag", "Ag", "Ag", "Ag", "Ag", "Ag", "Ag", "Ag", "Ag", "Ag", "Ag", "Ag", "Ag", "Ag", "Ag", "Ag", "Ag"], "cell": [[8.2096, 0.0, 0.0], [0.0, 9.178612, 0.0], [-2.086607, -0.99435, 21.018016]], "positions": [[4.079737, 8.263622, 16.619547], [6.139705, 0.904527, 17.246785], [4.085197, 2.686932, 18.26458], [4.085057, -0.022287, 19.230844], [6.137846, 1.791009, 20.095887], [6.136905, -0.966768, 21.029855], [2.066144, 1.860151, 0.952605], [4.119192, 3.670978, 1.812462], [4.117663, 0.963193, 2.784496], [2.063115, 2.740158, 3.812051], [2.064217, -0.022446, 4.427265], [4.105612, 1.886085, 15.31293], [6.153481, 3.645702, 14.00494], [2.047078, 0.909935, 13.437306], [4.091721, 2.695342, 12.379562], [4.128083, -0.002002, 11.414482], [2.051251, 1.811451, 10.54782], [4.104622, 3.642836, 9.655008], [4.105032, 0.94808, 8.686619], [6.15819, 2.72625, 7.662331], [2.052613, -0.045359, 7.053214], [4.110494, 1.757717, 5.741292], [6.139689, 3.671567, 16.628241], [-0.023864, 5.499685, 17.233474], [6.139735, 7.273727, 18.25206], [6.139024, 4.569561, 19.235829], [-0.019341, 6.381528, 20.093342], [-0.020122, 3.622955, 21.034155], [4.119034, 6.450232, 0.954261], [6.170626, 8.261934, 1.815296], [6.170248, 5.552791, 2.785189], [4.116758, 7.330999, 3.813044], [4.115795, 4.566333, 4.423033], [6.148665, 6.48893, 15.252542], [-0.040744, 8.248519, 13.996039], [4.141227, 5.524803, 13.351011], [6.15553, 7.31, 12.358498], [6.155278, 4.633119, 11.422174], [4.123122, 6.429588, 10.551434], [6.157197, 8.224771, 9.674664], [6.157313, 5.533147, 8.674823], [0.000721, 7.310133, 7.668115], [4.09782, 4.5496, 7.047529], [6.16316, 6.351063, 5.741562], [-0.009515, 8.26537, 16.620654], [2.036314, 0.913712, 17.222985], [-0.015591, 2.686287, 18.264652], [-0.017504, -0.022354, 19.232362], [2.033682, 1.78901, 20.091512], [2.03314, -0.967114, 21.031364], [6.170811, 1.8595, 0.953177], [0.012882, 3.671408, 1.814982], [0.011789, 0.962923, 2.784725], [6.168517, 2.74068, 3.817437], [6.168459, -0.021253, 4.429963], [-0.020436, 1.885921, 15.313336], [2.050995, 3.719567, 14.00402], [6.154733, 0.8882, 13.358838], [0.008417, 2.697163, 12.380079], [-0.025925, -0.001135, 11.415729], [6.156356, 1.847164, 10.532504], [-0.000305, 3.64378, 9.656564], [0.000561, 0.949338, 8.686473], [2.054075, 2.721972, 7.665073], [6.158359, -0.045515, 7.05868], [0.007008, 1.759115, 5.741269], [2.034529, 3.678819, 16.626258], [4.09466, 5.49939, 17.234643], [2.034748, 7.271261, 18.259852], [2.033147, 4.568464, 19.236559], [4.08648, 6.380725, 20.092938], [4.085208, 3.623316, 21.033467], [0.013737, 6.450942, 0.953559], [2.06574, 8.262268, 1.814513], [2.064969, 5.554184, 2.783791], [0.0103, 7.331511, 3.812318], [0.012544, 4.567303, 4.423983], [2.042313, 6.46149, 15.298139], [4.139579, 8.251223, 13.995151], [-0.04375, 5.52352, 13.351864], [2.049781, 7.299658, 12.389082], [2.051603, 4.610136, 11.402249], [-0.019764, 6.429436, 10.552773], [2.051055, 8.229942, 9.662515], [2.052445, 5.543708, 8.696755], [4.106387, 7.310993, 7.667359], [0.007625, 4.548367, 7.048097], [2.058248, 6.350814, 5.739428]]}, "relaxed_by_dft_angstrom": {"symbols": ["Ag", "Ag", "Ag", "Ag", "Ag", "Ag", "Ag", "Ag", "Ag", "Ag", "Ag", "Ag", "Ag", "Ag", "Ag", "Ag", "Ag", "Ag", "Ag", "Ag", "Ag", "Ag", "Ag", "Ag", "Ag", "Ag", "Ag", "Ag", "Ag", "Ag", "Ag", "Ag", "Ag", "Ag", "Ag", "Ag", "Rh", "Ag", "Ag", "Ag", "Ag", "Ag", "Ag", "Ag", "Ag", "Ag", "Ag", "Ag", "Ag", "Ag", "Ag", "Ag", "Ag", "Ag", "Ag", "Ag", "Ag", "Ag", "Ag", "Ag", "Ag", "Ag", "Ag", "Ag", "Ag", "Ag", "Ag", "Ag", "Ag", "Ag", "Ag", "Ag", "Ag", "Ag", "Ag", "Ag", "Ag", "Ag", "Ag", "Ag", "Ag", "Ag", "Ag", "Ag", "Ag", "Ag", "Ag", "Ag"], "cell": [[8.2096, 0.0, 0.0], [0.0, 9.178612, 0.0], [-2.086607, -0.99435, 21.018016]], "positions": [[4.079737, 8.263622, 16.619547], [6.139705, 0.904527, 17.246785], [4.085197, 2.686932, 18.26458], [4.085057, -0.022287, 19.230844], [6.137846, 1.791009, 20.095887], [6.136905, -0.966768, 21.029855], [2.066144, 1.860151, 0.952605], [4.119192, 3.670978, 1.812462], [4.117663, 0.963193, 2.784496], [2.063115, 2.740158, 3.812051], [2.064217, -0.022446, 4.427265], [4.105612, 1.886085, 15.31293], [6.153481, 3.645702, 14.00494], [2.047078, 0.909935, 13.437306], [4.091721, 2.695342, 12.379562], [4.128083, -0.002002, 11.414482], [2.051251, 1.811451, 10.54782], [4.104622, 3.642836, 9.655008], [4.105032, 0.94808, 8.686619], [6.15819, 2.72625, 7.662331], [2.052613, -0.045359, 7.053214], [4.110494, 1.757717, 5.741292], [6.139689, 3.671567, 16.628241], [-0.023864, 5.499685, 17.233474], [6.139735, 7.273727, 18.25206], [6.139024, 4.569561, 19.235829], [-0.019341, 6.381528, 20.093342], [-0.020122, 3.622955, 21.034155], [4.119034, 6.450232, 0.954261], [6.170626, 8.261934, 1.815296], [6.170248, 5.552791, 2.785189], [4.116758, 7.330999, 3.813044], [4.115795, 4.566333, 4.423033], [6.148665, 6.48893, 15.252542], [-0.040744, 8.248519, 13.996039], [4.141227, 5.524803, 13.351011], [6.15553, 7.31, 12.358498], [6.155278, 4.633119, 11.422174], [4.123122, 6.429588, 10.551434], [6.157197, 8.224771, 9.674664], [6.157313, 5.533147, 8.674823], [0.000721, 7.310133, 7.668115], [4.09782, 4.5496, 7.047529], [6.16316, 6.351063, 5.741562], [-0.009515, 8.26537, 16.620654], [2.036314, 0.913712, 17.222985], [-0.015591, 2.686287, 18.264652], [-0.017504, -0.022354, 19.232362], [2.033682, 1.78901, 20.091512], [2.03314, -0.967114, 21.031364], [6.170811, 1.8595, 0.953177], [0.012882, 3.671408, 1.814982], [0.011789, 0.962923, 2.784725], [6.168517, 2.74068, 3.817437], [6.168459, -0.021253, 4.429963], [-0.020436, 1.885921, 15.313336], [2.050995, 3.719567, 14.00402], [6.154733, 0.8882, 13.358838], [0.008417, 2.697163, 12.380079], [-0.025925, -0.001135, 11.415729], [6.156356, 1.847164, 10.532504], [-0.000305, 3.64378, 9.656564], [0.000561, 0.949338, 8.686473], [2.054075, 2.721972, 7.665073], [6.158359, -0.045515, 7.05868], [0.007008, 1.759115, 5.741269], [2.034529, 3.678819, 16.626258], [4.09466, 5.49939, 17.234643], [2.034748, 7.271261, 18.259852], [2.033147, 4.568464, 19.236559], [4.08648, 6.380725, 20.092938], [4.085208, 3.623316, 21.033467], [0.013737, 6.450942, 0.953559], [2.06574, 8.262268, 1.814513], [2.064969, 5.554184, 2.783791], [0.0103, 7.331511, 3.812318], [0.012544, 4.567303, 4.423983], [2.042313, 6.46149, 15.298139], [4.139579, 8.251223, 13.995151], [-0.04375, 5.52352, 13.351864], [2.049781, 7.299658, 12.389082], [2.051603, 4.610136, 11.402249], [-0.019764, 6.429436, 10.552773], [2.051055, 8.229942, 9.662515], [2.052445, 5.543708, 8.696755], [4.106387, 7.310993, 7.667359], [0.007625, 4.548367, 7.048097], [2.058248, 6.350814, 5.739428]]}}, {"cell": "Σ5(210) tilt boundary with one Rh", "site": "in place of one Ag, 0.2 Å from site 2, 11 neighbours at 2.77–2.94 Å and the next at 3.99", "energy_from_the_grain_eV": 0.197, "k_mesh": [4, 4, 2], "energy_eV": -667951.7886715798, "stress_GPa": [[1.5383, 0.0109, -0.051], [0.0109, 1.5216, -0.055], [-0.051, -0.055, 0.1299]], "total_site_moment_bohr_magnetons": 0.0, "start_made_by": "relaxation in the learned potential PET-OMat", "start_angstrom": {"symbols": ["Ag", "Ag", "Ag", "Ag", "Ag", "Ag", "Ag", "Ag", "Ag", "Rh", "Ag", "Ag", "Ag", "Ag", "Ag", "Ag", "Ag", "Ag", "Ag", "Ag", "Ag", "Ag", "Ag", "Ag", "Ag", "Ag", "Ag", "Ag", "Ag", "Ag", "Ag", "Ag", "Ag", "Ag", "Ag", "Ag", "Ag", "Ag", "Ag", "Ag", "Ag", "Ag", "Ag", "Ag", "Ag", "Ag", "Ag", "Ag", "Ag", "Ag", "Ag", "Ag", "Ag", "Ag", "Ag", "Ag", "Ag", "Ag", "Ag", "Ag", "Ag", "Ag", "Ag", "Ag", "Ag", "Ag", "Ag", "Ag", "Ag", "Ag", "Ag", "Ag", "Ag", "Ag", "Ag", "Ag", "Ag", "Ag", "Ag", "Ag", "Ag", "Ag", "Ag", "Ag", "Ag", "Ag", "Ag", "Ag"], "cell": [[8.2096, 0.0, 0.0], [0.0, 9.178612, 0.0], [-2.086607, -0.99435, 21.018016]], "positions": [[4.089305, 8.225088, 16.638203], [6.140459, 0.871812, 17.24085], [4.08824, 2.647704, 18.279197], [4.087724, -0.066798, 19.251487], [6.138662, 1.740509, 20.101039], [6.139667, -1.021229, 21.047661], [2.06759, 1.806484, 0.979541], [4.106793, 3.616951, 1.825042], [4.120793, 0.934769, 2.793811], [2.066245, 2.692014, 3.666153], [2.064333, -0.002082, 4.411292], [4.093144, 1.896554, 15.320072], [6.15364, 3.738302, 14.020302], [2.046724, 0.977653, 13.38644], [4.102177, 2.75614, 12.375985], [4.103989, 0.063891, 11.401043], [2.049473, 1.875214, 10.516742], [4.107216, 3.685626, 9.645119], [4.105255, 0.997951, 8.660684], [6.157436, 2.769007, 7.596279], [2.052118, -0.000267, 7.037674], [4.013414, 1.817508, 5.67359], [6.14361, 3.63761, 16.642426], [-0.014609, 5.463793, 17.247652], [6.14103, 7.233986, 18.278088], [6.136402, 4.521125, 19.254029], [-0.017592, 6.327112, 20.111267], [-0.017948, 3.569843, 21.033009], [4.128776, 6.397326, 0.97144], [6.171646, 8.211137, 1.829006], [6.169903, 5.494911, 2.836673], [4.102121, 7.28535, 3.824523], [4.037297, 4.48388, 4.4279], [6.148474, 6.486898, 15.322074], [-0.002569, 8.330512, 14.015875], [4.098928, 5.566036, 13.39744], [6.153056, 7.347003, 12.375629], [6.154623, 4.651141, 11.411865], [4.103797, 6.464031, 10.52224], [6.155052, 8.274933, 9.634072], [6.157006, 5.575287, 8.674493], [-0.011808, 7.365042, 7.636766], [4.105787, 4.603903, 7.042936], [6.162162, 6.321768, 5.713631], [-0.016296, 8.229091, 16.641768], [2.038949, 0.871435, 17.241275], [-0.01558, 2.642184, 18.277505], [-0.016727, -0.06679, 19.260317], [2.036316, 1.741021, 20.102405], [2.033367, -1.021493, 21.047021], [6.171988, 1.81078, 0.967106], [0.026187, 3.616555, 1.823594], [0.012182, 0.935529, 2.792554], [6.169182, 2.71688, 3.833763], [6.171652, -0.056797, 4.417408], [-0.010159, 1.894236, 15.323404], [2.045881, 3.739238, 14.015589], [6.151648, 0.975931, 13.391123], [-0.005387, 2.754747, 12.37584], [-0.005966, 0.063109, 11.401282], [6.154956, 1.8745, 10.511293], [-0.007058, 3.68447, 9.643341], [-0.003034, 0.995871, 8.659862], [2.052169, 2.779881, 7.65422], [6.154066, 0.027888, 7.028083], [0.104039, 1.817115, 5.671755], [2.035135, 3.637507, 16.638681], [4.090173, 5.459755, 17.243995], [2.036448, 7.233953, 18.277309], [2.039448, 4.52128, 19.253228], [4.087212, 6.329783, 20.107593], [4.086222, 3.567712, 21.067927], [0.005977, 6.397042, 0.971704], [2.066808, 8.197633, 1.830495], [2.066579, 5.487485, 2.769067], [0.026214, 7.283611, 3.823977], [0.094097, 4.48251, 4.427667], [2.041144, 6.487224, 15.321286], [4.098467, 8.331069, 14.014109], [-0.005417, 5.56718, 13.394293], [2.048682, 7.346147, 12.372463], [2.04859, 4.651547, 11.406969], [-0.004796, 6.464036, 10.521055], [2.050367, 8.277003, 9.641089], [2.051274, 5.585352, 8.675758], [4.11582, 7.36388, 7.639296], [-0.000881, 4.604544, 7.042352], [2.058752, 6.384234, 5.737785]]}, "relaxed_by_dft_angstrom": {"symbols": ["Ag", "Ag", "Ag", "Ag", "Ag", "Ag", "Ag", "Ag", "Ag", "Rh", "Ag", "Ag", "Ag", "Ag", "Ag", "Ag", "Ag", "Ag", "Ag", "Ag", "Ag", "Ag", "Ag", "Ag", "Ag", "Ag", "Ag", "Ag", "Ag", "Ag", "Ag", "Ag", "Ag", "Ag", "Ag", "Ag", "Ag", "Ag", "Ag", "Ag", "Ag", "Ag", "Ag", "Ag", "Ag", "Ag", "Ag", "Ag", "Ag", "Ag", "Ag", "Ag", "Ag", "Ag", "Ag", "Ag", "Ag", "Ag", "Ag", "Ag", "Ag", "Ag", "Ag", "Ag", "Ag", "Ag", "Ag", "Ag", "Ag", "Ag", "Ag", "Ag", "Ag", "Ag", "Ag", "Ag", "Ag", "Ag", "Ag", "Ag", "Ag", "Ag", "Ag", "Ag", "Ag", "Ag", "Ag", "Ag"], "cell": [[8.2096, 0.0, 0.0], [0.0, 9.178612, 0.0], [-2.086607, -0.99435, 21.018016]], "positions": [[4.089305, 8.225088, 16.638203], [6.140459, 0.871812, 17.24085], [4.08824, 2.647704, 18.279197], [4.087724, -0.066798, 19.251487], [6.138662, 1.740509, 20.101039], [6.139667, -1.021229, 21.047661], [2.06759, 1.806484, 0.979541], [4.106793, 3.616951, 1.825042], [4.120793, 0.934769, 2.793811], [2.066245, 2.692014, 3.666153], [2.064333, -0.002082, 4.411292], [4.093144, 1.896554, 15.320072], [6.15364, 3.738302, 14.020302], [2.046724, 0.977653, 13.38644], [4.102177, 2.75614, 12.375985], [4.103989, 0.063891, 11.401043], [2.049473, 1.875214, 10.516742], [4.107216, 3.685626, 9.645119], [4.105255, 0.997951, 8.660684], [6.157436, 2.769007, 7.596279], [2.052118, -0.000267, 7.037674], [4.013414, 1.817508, 5.67359], [6.14361, 3.63761, 16.642426], [-0.014609, 5.463793, 17.247652], [6.14103, 7.233986, 18.278088], [6.136402, 4.521125, 19.254029], [-0.017592, 6.327112, 20.111267], [-0.017948, 3.569843, 21.033009], [4.128776, 6.397326, 0.97144], [6.171646, 8.211137, 1.829006], [6.169903, 5.494911, 2.836673], [4.102121, 7.28535, 3.824523], [4.037297, 4.48388, 4.4279], [6.148474, 6.486898, 15.322074], [-0.002569, 8.330512, 14.015875], [4.098928, 5.566036, 13.39744], [6.153056, 7.347003, 12.375629], [6.154623, 4.651141, 11.411865], [4.103797, 6.464031, 10.52224], [6.155052, 8.274933, 9.634072], [6.157006, 5.575287, 8.674493], [-0.011808, 7.365042, 7.636766], [4.105787, 4.603903, 7.042936], [6.162162, 6.321768, 5.713631], [-0.016296, 8.229091, 16.641768], [2.038949, 0.871435, 17.241275], [-0.01558, 2.642184, 18.277505], [-0.016727, -0.06679, 19.260317], [2.036316, 1.741021, 20.102405], [2.033367, -1.021493, 21.047021], [6.171988, 1.81078, 0.967106], [0.026187, 3.616555, 1.823594], [0.012182, 0.935529, 2.792554], [6.169182, 2.71688, 3.833763], [6.171652, -0.056797, 4.417408], [-0.010159, 1.894236, 15.323404], [2.045881, 3.739238, 14.015589], [6.151648, 0.975931, 13.391123], [-0.005387, 2.754747, 12.37584], [-0.005966, 0.063109, 11.401282], [6.154956, 1.8745, 10.511293], [-0.007058, 3.68447, 9.643341], [-0.003034, 0.995871, 8.659862], [2.052169, 2.779881, 7.65422], [6.154066, 0.027888, 7.028083], [0.104039, 1.817115, 5.671755], [2.035135, 3.637507, 16.638681], [4.090173, 5.459755, 17.243995], [2.036448, 7.233953, 18.277309], [2.039448, 4.52128, 19.253228], [4.087212, 6.329783, 20.107593], [4.086222, 3.567712, 21.067927], [0.005977, 6.397042, 0.971704], [2.066808, 8.197633, 1.830495], [2.066579, 5.487485, 2.769067], [0.026214, 7.283611, 3.823977], [0.094097, 4.48251, 4.427667], [2.041144, 6.487224, 15.321286], [4.098467, 8.331069, 14.014109], [-0.005417, 5.56718, 13.394293], [2.048682, 7.346147, 12.372463], [2.04859, 4.651547, 11.406969], [-0.004796, 6.464036, 10.521055], [2.050367, 8.277003, 9.641089], [2.051274, 5.585352, 8.675758], [4.11582, 7.36388, 7.639296], [-0.000881, 4.604544, 7.042352], [2.058752, 6.384234, 5.737785]]}}, {"cell": "Σ5(210) tilt boundary with one Rh", "site": "interstitial, 11 neighbours at 2.59–3.30 Å and the next at 4.11", "energy_from_the_grain_eV": 0.233, "k_mesh": [4, 4, 2], "energy_eV": -675555.6624817548, "stress_GPa": [[0.4238, 0.016, -0.0358], [0.016, 0.3667, 0.0155], [-0.0358, 0.0155, -0.9812]], "total_site_moment_bohr_magnetons": 0.0, "start_made_by": "relaxation in the learned potential PET-OMat", "start_angstrom": {"symbols": ["Ag", "Ag", "Ag", "Ag", "Ag", "Ag", "Ag", "Ag", "Ag", "Ag", "Ag", "Ag", "Ag", "Ag", "Ag", "Ag", "Ag", "Ag", "Ag", "Ag", "Ag", "Ag", "Ag", "Ag", "Ag", "Ag", "Ag", "Ag", "Ag", "Ag", "Ag", "Ag", "Ag", "Ag", "Ag", "Ag", "Ag", "Ag", "Ag", "Ag", "Ag", "Ag", "Ag", "Ag", "Ag", "Ag", "Ag", "Ag", "Ag", "Ag", "Ag", "Ag", "Ag", "Ag", "Ag", "Ag", "Ag", "Ag", "Ag", "Ag", "Ag", "Ag", "Ag", "Ag", "Ag", "Ag", "Ag", "Ag", "Ag", "Ag", "Ag", "Ag", "Ag", "Ag", "Ag", "Ag", "Ag", "Ag", "Ag", "Ag", "Ag", "Ag", "Ag", "Ag", "Ag", "Ag", "Ag", "Ag", "Rh"], "cell": [[8.2096, 0.0, 0.0], [0.0, 9.178612, 0.0], [-2.086607, -0.99435, 21.018016]], "positions": [[4.249403, 8.211288, 16.661447], [6.144399, 0.943369, 17.33659], [4.109103, 2.714108, 18.341499], [4.112687, -0.03105, 19.288913], [6.142698, 1.797972, 20.154874], [6.143634, -0.962901, 21.077775], [2.069805, 1.880519, 0.991392], [4.122077, 3.701245, 1.861812], [4.117375, 0.988815, 2.78397], [2.069674, 2.774738, 3.841823], [2.070406, 0.00691, 4.421658], [4.041963, 1.778902, 15.317662], [6.155876, 3.671415, 14.018135], [2.050074, 0.980702, 13.04593], [4.122514, 2.741343, 12.312713], [4.13146, 0.007927, 11.34951], [2.051368, 1.863954, 10.397582], [4.106995, 3.65244, 9.612777], [4.111612, 0.950885, 8.630693], [6.159468, 2.728247, 7.61434], [2.052685, -0.046924, 7.039429], [4.1172, 1.767619, 5.716792], [6.143097, 3.636597, 16.634718], [-0.017208, 5.45418, 17.285114], [6.145604, 7.229923, 18.368426], [6.143774, 4.556834, 19.27048], [0.017929, 6.3793, 20.111446], [-0.016036, 3.651285, 21.080985], [4.122568, 6.464202, 0.977553], [6.166135, 8.279352, 1.810601], [6.17546, 5.5911, 2.805664], [4.119224, 7.365415, 3.82634], [4.119945, 4.6098, 4.434271], [6.14867, 6.346685, 15.325058], [-0.185245, 8.239776, 13.974651], [4.101385, 5.481574, 13.364254], [6.1515, 7.244731, 12.267739], [6.156013, 4.587296, 11.38264], [4.070561, 6.410586, 10.51309], [6.15594, 8.216706, 9.595903], [6.158969, 5.537957, 8.671579], [0.003898, 7.317151, 7.650169], [4.113951, 4.561252, 7.03714], [6.167756, 6.372561, 5.736173], [-0.167494, 8.214068, 16.659181], [2.039509, 0.950283, 17.569324], [-0.031025, 2.714812, 18.340194], [-0.035382, -0.030288, 19.287351], [2.038379, 1.829631, 20.20712], [2.036502, -0.955032, 21.028562], [6.176838, 1.879044, 0.993589], [0.018248, 3.697269, 1.836703], [0.021387, 0.992952, 2.795612], [6.17022, 2.777633, 3.833983], [6.171384, 0.010073, 4.398797], [0.045584, 1.77907, 15.315006], [2.048252, 3.61453, 14.002519], [6.153003, 0.983446, 13.299728], [-0.021829, 2.741022, 12.310218], [-0.030662, 0.007356, 11.349972], [6.156492, 1.832845, 10.459836], [-0.003237, 3.653568, 9.607558], [-0.006215, 0.949688, 8.632013], [2.053244, 2.734764, 7.58513], [6.157386, -0.044352, 7.00941], [0.003393, 1.765687, 5.718295], [2.039725, 3.594682, 16.643403], [4.09734, 5.453524, 17.286754], [2.039517, 7.295431, 18.175598], [2.038141, 4.576814, 19.241655], [4.058713, 6.378625, 20.108221], [4.090953, 3.65164, 21.082302], [0.01898, 6.474406, 0.97091], [2.079221, 8.281762, 1.820392], [2.06757, 5.589538, 2.803966], [0.016, 7.366927, 3.819969], [0.017012, 4.601802, 4.420521], [2.044912, 6.185572, 15.328575], [4.278765, 8.242607, 13.977126], [-0.004531, 5.481974, 13.36242], [2.049708, 7.328139, 12.480359], [2.050235, 4.615662, 11.408959], [0.030795, 6.411621, 10.51511], [2.051887, 8.22717, 9.653735], [2.050926, 5.531403, 8.65598], [4.10361, 7.316237, 7.647786], [-0.008559, 4.562542, 7.027002], [2.05752, 6.368601, 5.735617], [2.043766, -0.302874, 15.298928]]}, "relaxed_by_dft_angstrom": {"symbols": ["Ag", "Ag", "Ag", "Ag", "Ag", "Ag", "Ag", "Ag", "Ag", "Ag", "Ag", "Ag", "Ag", "Ag", "Ag", "Ag", "Ag", "Ag", "Ag", "Ag", "Ag", "Ag", "Ag", "Ag", "Ag", "Ag", "Ag", "Ag", "Ag", "Ag", "Ag", "Ag", "Ag", "Ag", "Ag", "Ag", "Ag", "Ag", "Ag", "Ag", "Ag", "Ag", "Ag", "Ag", "Ag", "Ag", "Ag", "Ag", "Ag", "Ag", "Ag", "Ag", "Ag", "Ag", "Ag", "Ag", "Ag", "Ag", "Ag", "Ag", "Ag", "Ag", "Ag", "Ag", "Ag", "Ag", "Ag", "Ag", "Ag", "Ag", "Ag", "Ag", "Ag", "Ag", "Ag", "Ag", "Ag", "Ag", "Ag", "Ag", "Ag", "Ag", "Ag", "Ag", "Ag", "Ag", "Ag", "Ag", "Rh"], "cell": [[8.2096, 0.0, 0.0], [0.0, 9.178612, 0.0], [-2.086607, -0.99435, 21.018016]], "positions": [[4.2483, 8.200694, 16.663081], [6.145019, 0.934339, 17.321989], [4.109797, 2.707597, 18.335279], [4.117933, -0.033125, 19.287207], [6.141652, 1.797206, 20.153671], [6.143201, -0.961949, 21.082681], [2.069366, 1.882861, 0.997057], [4.12264, 3.703389, 1.863875], [4.11777, 0.995366, 2.788023], [2.070376, 2.785103, 3.85587], [2.070074, 0.014887, 4.424194], [4.061994, 1.786975, 15.317424], [6.154503, 3.668737, 14.019301], [2.050475, 0.977401, 13.037753], [4.12333, 2.73809, 12.312206], [4.135254, 0.005059, 11.35032], [2.05057, 1.857017, 10.3926], [4.103814, 3.649195, 9.610589], [4.111112, 0.95383, 8.628039], [6.159689, 2.736743, 7.608485], [2.053082, -0.042027, 7.036371], [4.120256, 1.780125, 5.718254], [6.144165, 3.633121, 16.632672], [-0.014262, 5.444802, 17.27457], [6.145655, 7.223418, 18.368032], [6.143627, 4.553059, 19.273142], [0.017283, 6.378094, 20.110393], [-0.015027, 3.647225, 21.083256], [4.123075, 6.464169, 0.979462], [6.165567, 8.280825, 1.813647], [6.176152, 5.595094, 2.807866], [4.119438, 7.376648, 3.830842], [4.11986, 4.620736, 4.436973], [6.148382, 6.332708, 15.326998], [-0.1915, 8.228343, 13.976736], [4.099096, 5.473711, 13.371418], [6.152584, 7.238739, 12.263854], [6.155094, 4.583141, 11.376791], [4.071016, 6.408772, 10.51073], [6.155738, 8.216621, 9.595123], [6.158404, 5.539295, 8.669501], [0.003719, 7.324267, 7.642154], [4.114868, 4.569267, 7.034106], [6.168547, 6.39269, 5.735006], [-0.164678, 8.203232, 16.662873], [2.03731, 0.94007, 17.573239], [-0.032722, 2.708623, 18.336929], [-0.041992, -0.032565, 19.28752], [2.037357, 1.824186, 20.206665], [2.036054, -0.956133, 21.03156], [6.176574, 1.881613, 0.995861], [0.017825, 3.698761, 1.839535], [0.020563, 1.000288, 2.801437], [6.170373, 2.78728, 3.846254], [6.171952, 0.017243, 4.404382], [0.026201, 1.785819, 15.318293], [2.048868, 3.606815, 14.006226], [6.153633, 0.976583, 13.308734], [-0.02311, 2.738175, 12.311979], [-0.035078, 0.004745, 11.35084], [6.156905, 1.83128, 10.458309], [-0.000363, 3.649863, 9.605577], [-0.005984, 0.952546, 8.627602], [2.053713, 2.74348, 7.571879], [6.157745, -0.037252, 7.009159], [0.003098, 1.780434, 5.71722], [2.040214, 3.585386, 16.641901], [4.094386, 5.443698, 17.276946], [2.039437, 7.286719, 18.181155], [2.037149, 4.569464, 19.244725], [4.058581, 6.377993, 20.107709], [4.089076, 3.648, 21.082907], [0.018335, 6.475524, 0.972238], [2.079582, 8.282337, 1.82203], [2.066618, 5.59514, 2.806925], [0.016648, 7.377695, 3.826555], [0.017806, 4.611794, 4.424474], [2.045558, 6.179298, 15.329598], [4.284526, 8.231389, 13.977126], [-0.0011, 5.473328, 13.369391], [2.048523, 7.323552, 12.477788], [2.050455, 4.610169, 11.405012], [0.030067, 6.409003, 10.511609], [2.051815, 8.225033, 9.654679], [2.051201, 5.532806, 8.653135], [4.104316, 7.323569, 7.636909], [-0.008617, 4.571583, 7.02477], [2.057777, 6.385761, 5.736378], [2.044261, -0.298922, 15.293124]]}}, {"cell": "clean Σ9(221) tilt boundary", "dft_version": "0.2.0", "k_mesh": [4, 4, 2], "energy_eV": -729973.9654584253, "stress_GPa": [[0.9094, 0.0, -0.0], [0.0, -0.1898, 0.0012], [-0.0, 0.0012, -0.1653]], "total_site_moment_bohr_magnetons": 0.0, "start_made_by": "relaxation in the learned potential PET-OMat", "start_angstrom": {"symbols": ["Ag", "Ag", "Ag", "Ag", "Ag", "Ag", "Ag", "Ag", "Ag", "Ag", "Ag", "Ag", "Ag", "Ag", "Ag", "Ag", "Ag", "Ag", "Ag", "Ag", "Ag", "Ag", "Ag", "Ag", "Ag", "Ag", "Ag", "Ag", "Ag", "Ag", "Ag", "Ag", "Ag", "Ag", "Ag", "Ag", "Ag", "Ag", "Ag", "Ag", "Ag", "Ag", "Ag", "Ag", "Ag", "Ag", "Ag", "Ag", "Ag", "Ag", "Ag", "Ag", "Ag", "Ag", "Ag", "Ag", "Ag", "Ag", "Ag", "Ag", "Ag", "Ag", "Ag", "Ag", "Ag", "Ag", "Ag", "Ag", "Ag", "Ag", "Ag", "Ag", "Ag", "Ag", "Ag", "Ag", "Ag", "Ag", "Ag", "Ag", "Ag", "Ag", "Ag", "Ag", "Ag", "Ag", "Ag", "Ag", "Ag", "Ag", "Ag", "Ag", "Ag", "Ag", "Ag", "Ag"], "cell": [[8.707596, 0.0, -0.0], [-0.0, 8.707596, -0.0], [0.0, -0.87076, 22.539511]], "positions": [[0.721107, 5.164327, 16.982692], [2.172373, 0.85327, 18.207372], [0.721107, 3.188183, 18.85959], [2.172373, 5.669962, 19.395938], [0.721107, -0.659623, 20.12996], [2.172373, 1.745143, 20.911504], [0.721107, 4.210205, 21.51801], [2.172373, 6.636723, 22.15543], [0.721107, 1.18628, 0.41057], [2.172373, 3.612797, 1.04799], [0.721107, 6.07786, 1.654497], [2.172373, 8.482626, 2.43604], [0.721107, 2.153041, 3.170062], [2.172373, 4.634819, 3.706411], [0.721107, 6.969732, 4.358628], [2.172373, 2.658675, 5.583309], [2.172373, 7.520952, 16.382705], [0.721107, 1.277627, 15.784224], [2.172373, 3.648886, 15.05628], [0.721107, 6.07953, 14.312937], [2.172373, -0.187838, 13.683051], [0.721107, 2.218915, 13.018023], [2.172373, 4.634779, 12.289835], [0.721107, 7.057175, 11.613167], [2.172373, 0.765828, 10.952833], [0.721107, 3.188224, 10.276165], [2.172373, 5.604088, 9.547977], [0.721107, 8.010841, 8.882949], [2.172373, 1.743473, 8.253064], [0.721107, 4.174116, 7.50972], [2.172373, 6.545376, 6.781776], [0.721107, 0.302051, 6.183296], [3.623639, 5.164327, 16.982692], [5.074905, 0.85327, 18.207372], [3.623639, 3.188183, 18.85959], [5.074905, 5.669962, 19.395938], [3.623639, -0.659623, 20.12996], [5.074905, 1.745143, 20.911504], [3.623639, 4.210205, 21.51801], [5.074905, 6.636723, 22.15543], [3.623639, 1.18628, 0.41057], [5.074905, 3.612797, 1.04799], [3.623639, 6.07786, 1.654497], [5.074905, 8.482626, 2.43604], [3.623639, 2.153041, 3.170062], [5.074905, 4.634819, 3.706411], [3.623639, 6.969732, 4.358628], [5.074905, 2.658675, 5.583309], [5.074905, 7.520952, 16.382705], [3.623639, 1.277627, 15.784224], [5.074905, 3.648886, 15.05628], [3.623639, 6.07953, 14.312937], [5.074905, -0.187838, 13.683051], [3.623639, 2.218915, 13.018023], [5.074905, 4.634779, 12.289835], [3.623639, 7.057175, 11.613167], [5.074905, 0.765828, 10.952833], [3.623639, 3.188224, 10.276165], [5.074905, 5.604088, 9.547977], [3.623639, 8.010841, 8.882949], [5.074905, 1.743473, 8.253064], [3.623639, 4.174116, 7.50972], [5.074905, 6.545376, 6.781776], [3.623639, 0.302051, 6.183296], [6.526171, 5.164327, 16.982692], [7.977437, 0.85327, 18.207372], [6.526171, 3.188183, 18.85959], [7.977437, 5.669962, 19.395938], [6.526171, -0.659623, 20.12996], [7.977437, 1.745143, 20.911504], [6.526171, 4.210205, 21.51801], [7.977437, 6.636723, 22.15543], [6.526171, 1.18628, 0.41057], [7.977437, 3.612797, 1.04799], [6.526171, 6.07786, 1.654497], [7.977437, 8.482626, 2.43604], [6.526171, 2.153041, 3.170062], [7.977437, 4.634819, 3.706411], [6.526171, 6.969732, 4.358628], [7.977437, 2.658675, 5.583309], [7.977437, 7.520952, 16.382705], [6.526171, 1.277627, 15.784224], [7.977437, 3.648886, 15.05628], [6.526171, 6.07953, 14.312937], [7.977437, -0.187838, 13.683051], [6.526171, 2.218915, 13.018023], [7.977437, 4.634779, 12.289835], [6.526171, 7.057175, 11.613167], [7.977437, 0.765828, 10.952833], [6.526171, 3.188224, 10.276165], [7.977437, 5.604088, 9.547977], [6.526171, 8.010841, 8.882949], [7.977437, 1.743473, 8.253064], [6.526171, 4.174116, 7.50972], [7.977437, 6.545376, 6.781776], [6.526171, 0.302051, 6.183296]]}, "relaxed_by_dft_angstrom": {"symbols": ["Ag", "Ag", "Ag", "Ag", "Ag", "Ag", "Ag", "Ag", "Ag", "Ag", "Ag", "Ag", "Ag", "Ag", "Ag", "Ag", "Ag", "Ag", "Ag", "Ag", "Ag", "Ag", "Ag", "Ag", "Ag", "Ag", "Ag", "Ag", "Ag", "Ag", "Ag", "Ag", "Ag", "Ag", "Ag", "Ag", "Ag", "Ag", "Ag", "Ag", "Ag", "Ag", "Ag", "Ag", "Ag", "Ag", "Ag", "Ag", "Ag", "Ag", "Ag", "Ag", "Ag", "Ag", "Ag", "Ag", "Ag", "Ag", "Ag", "Ag", "Ag", "Ag", "Ag", "Ag", "Ag", "Ag", "Ag", "Ag", "Ag", "Ag", "Ag", "Ag", "Ag", "Ag", "Ag", "Ag", "Ag", "Ag", "Ag", "Ag", "Ag", "Ag", "Ag", "Ag", "Ag", "Ag", "Ag", "Ag", "Ag", "Ag", "Ag", "Ag", "Ag", "Ag", "Ag", "Ag"], "cell": [[8.707596, 0.0, 0.0], [0.0, 8.707596, 0.0], [0.0, -0.87076, 22.539511]], "positions": [[0.721107, 5.164327, 16.982692], [2.172373, 0.85327, 18.207372], [0.721107, 3.188183, 18.85959], [2.172373, 5.669962, 19.395938], [0.721107, -0.659623, 20.12996], [2.172373, 1.745143, 20.911504], [0.721107, 4.210205, 21.51801], [2.172373, 6.636723, 22.15543], [0.721107, 1.18628, 0.41057], [2.172373, 3.612797, 1.04799], [0.721107, 6.07786, 1.654497], [2.172373, 8.482626, 2.43604], [0.721107, 2.153041, 3.170062], [2.172373, 4.634819, 3.706411], [0.721107, 6.969732, 4.358628], [2.172373, 2.658675, 5.583309], [2.172373, 7.520952, 16.382705], [0.721107, 1.277627, 15.784224], [2.172373, 3.648886, 15.05628], [0.721107, 6.07953, 14.312937], [2.172373, -0.187838, 13.683051], [0.721107, 2.218915, 13.018023], [2.172373, 4.634779, 12.289835], [0.721107, 7.057175, 11.613167], [2.172373, 0.765828, 10.952833], [0.721107, 3.188224, 10.276165], [2.172373, 5.604088, 9.547977], [0.721107, 8.010841, 8.882949], [2.172373, 1.743473, 8.253064], [0.721107, 4.174116, 7.50972], [2.172373, 6.545376, 6.781776], [0.721107, 0.302051, 6.183296], [3.623639, 5.164327, 16.982692], [5.074905, 0.85327, 18.207372], [3.623639, 3.188183, 18.85959], [5.074905, 5.669962, 19.395938], [3.623639, -0.659623, 20.12996], [5.074905, 1.745143, 20.911504], [3.623639, 4.210205, 21.51801], [5.074905, 6.636723, 22.15543], [3.623639, 1.18628, 0.41057], [5.074905, 3.612797, 1.04799], [3.623639, 6.07786, 1.654497], [5.074905, 8.482626, 2.43604], [3.623639, 2.153041, 3.170062], [5.074905, 4.634819, 3.706411], [3.623639, 6.969732, 4.358628], [5.074905, 2.658675, 5.583309], [5.074905, 7.520952, 16.382705], [3.623639, 1.277627, 15.784224], [5.074905, 3.648886, 15.05628], [3.623639, 6.07953, 14.312937], [5.074905, -0.187838, 13.683051], [3.623639, 2.218915, 13.018023], [5.074905, 4.634779, 12.289835], [3.623639, 7.057175, 11.613167], [5.074905, 0.765828, 10.952833], [3.623639, 3.188224, 10.276165], [5.074905, 5.604088, 9.547977], [3.623639, 8.010841, 8.882949], [5.074905, 1.743473, 8.253064], [3.623639, 4.174116, 7.50972], [5.074905, 6.545376, 6.781776], [3.623639, 0.302051, 6.183296], [6.526171, 5.164327, 16.982692], [7.977437, 0.85327, 18.207372], [6.526171, 3.188183, 18.85959], [7.977437, 5.669962, 19.395938], [6.526171, -0.659623, 20.12996], [7.977437, 1.745143, 20.911504], [6.526171, 4.210205, 21.51801], [7.977437, 6.636723, 22.15543], [6.526171, 1.18628, 0.41057], [7.977437, 3.612797, 1.04799], [6.526171, 6.07786, 1.654497], [7.977437, 8.482626, 2.43604], [6.526171, 2.153041, 3.170062], [7.977437, 4.634819, 3.706411], [6.526171, 6.969732, 4.358628], [7.977437, 2.658675, 5.583309], [7.977437, 7.520952, 16.382705], [6.526171, 1.277627, 15.784224], [7.977437, 3.648886, 15.05628], [6.526171, 6.07953, 14.312937], [7.977437, -0.187838, 13.683051], [6.526171, 2.218915, 13.018023], [7.977437, 4.634779, 12.289835], [6.526171, 7.057175, 11.613167], [7.977437, 0.765828, 10.952833], [6.526171, 3.188224, 10.276165], [7.977437, 5.604088, 9.547977], [6.526171, 8.010841, 8.882949], [7.977437, 1.743473, 8.253064], [6.526171, 4.174116, 7.50972], [7.977437, 6.545376, 6.781776], [6.526171, 0.302051, 6.183296]]}}, {"cell": "Σ9(221) tilt boundary with one Rh", "site": "in place of one Ag, 0.0 Å from site 8, with like sites only 2.90 Å apart, 12 neighbours at 2.80–2.88 Å and the next at 4.05", "energy_from_the_grain_eV": -0.015, "k_mesh": [4, 4, 2], "energy_eV": -728784.7305431077, "stress_GPa": [[1.0452, -0.0, -0.0], [-0.0, 0.1261, -0.0037], [-0.0, -0.0037, 0.0914]], "total_site_moment_bohr_magnetons": 0.0, "start_made_by": "relaxation in the learned potential PET-OMat", "start_angstrom": {"symbols": ["Ag", "Ag", "Ag", "Ag", "Ag", "Ag", "Ag", "Ag", "Ag", "Ag", "Ag", "Ag", "Ag", "Ag", "Ag", "Ag", "Ag", "Ag", "Ag", "Ag", "Ag", "Ag", "Ag", "Ag", "Ag", "Ag", "Ag", "Ag", "Ag", "Ag", "Ag", "Ag", "Ag", "Ag", "Ag", "Ag", "Ag", "Ag", "Ag", "Ag", "Ag", "Ag", "Ag", "Ag", "Ag", "Ag", "Ag", "Ag", "Ag", "Ag", "Ag", "Ag", "Ag", "Ag", "Ag", "Ag", "Ag", "Ag", "Ag", "Ag", "Ag", "Ag", "Ag", "Ag", "Ag", "Ag", "Ag", "Ag", "Ag", "Ag", "Ag", "Ag", "Ag", "Ag", "Ag", "Ag", "Ag", "Ag", "Ag", "Ag", "Ag", "Ag", "Ag", "Ag", "Ag", "Ag", "Ag", "Ag", "Ag", "Ag", "Ag", "Ag", "Rh", "Ag", "Ag", "Ag"], "cell": [[8.707596, 0.0, 0.0], [0.0, 8.707596, 0.0], [0.0, -0.87076, 22.539511]], "positions": [[0.721484, 5.163415, 16.979704], [2.17322, 0.863494, 18.20768], [0.72187, 3.197608, 18.868879], [2.172344, 5.680365, 19.396302], [0.722202, -0.648815, 20.134296], [2.173452, 1.755188, 20.917722], [0.721779, 4.221805, 21.527433], [2.172872, 6.648041, 22.163055], [0.722579, 1.200766, 0.417227], [2.174155, 3.628558, 1.056967], [0.72081, 6.090569, 1.670574], [2.172282, 8.497629, 2.444896], [0.717426, 2.169812, 3.177946], [2.171602, 4.646678, 3.724652], [0.723548, 6.997866, 4.373889], [2.175354, 2.645931, 5.583409], [2.173798, 7.522357, 16.385031], [0.72164, 1.279512, 15.781252], [2.17335, 3.650329, 15.050373], [0.722805, 6.080819, 14.308514], [2.172353, -0.188887, 13.685363], [0.723124, 2.220571, 13.011956], [2.168366, 4.62971, 12.274083], [0.723271, 7.060767, 11.611807], [2.178337, 0.765686, 10.959707], [0.706975, 3.170051, 10.254882], [2.165842, 5.610497, 9.541395], [0.703008, 8.036728, 8.889989], [2.152967, 1.735993, 8.259], [0.706991, 4.130111, 7.533574], [2.16519, 6.527714, 6.791564], [0.697962, 0.302908, 6.241517], [3.624583, 5.163765, 16.981345], [5.075946, 0.863494, 18.20768], [3.624583, 3.197301, 18.870018], [5.076822, 5.680365, 19.396302], [3.624583, -0.649386, 20.134412], [5.075714, 1.755188, 20.917722], [3.624583, 4.224484, 21.525164], [5.076294, 6.648041, 22.163055], [3.624583, 1.198624, 0.418196], [5.075011, 3.628558, 1.056967], [3.624583, 6.091387, 1.667802], [5.076884, 8.497629, 2.444896], [3.624583, 2.166725, 3.176144], [5.077564, 4.646678, 3.724652], [3.624583, 6.983164, 4.371707], [5.073812, 2.645931, 5.583409], [5.075368, 7.522357, 16.385031], [3.624583, 1.27805, 15.781933], [5.075816, 3.650329, 15.050373], [3.624583, 6.075475, 14.307374], [5.076813, -0.188887, 13.685363], [3.624583, 2.220829, 13.015005], [5.0808, 4.62971, 12.274083], [3.624583, 7.054118, 11.611752], [5.070829, 0.765686, 10.959707], [3.624583, 3.1891, 10.267367], [5.083325, 5.610497, 9.541395], [3.624583, 8.013041, 8.888535], [5.0962, 1.735993, 8.259], [3.624583, 4.160395, 7.510464], [5.083976, 6.527714, 6.791564], [3.624583, 0.295754, 6.201167], [6.527682, 5.163415, 16.979704], [7.978381, 0.862408, 18.206958], [6.527296, 3.197608, 18.868879], [7.978381, 5.681236, 19.396358], [6.526965, -0.648815, 20.134296], [7.978381, 1.755215, 20.918972], [6.527387, 4.221805, 21.527433], [7.978381, 6.647269, 22.162049], [6.526587, 1.200766, 0.417227], [7.978381, 3.629728, 1.06066], [6.528356, 6.090569, 1.670574], [7.978381, 8.495803, 2.438613], [6.53174, 2.169812, 3.177946], [7.978381, 4.642998, 3.739848], [6.525618, 6.997866, 4.373889], [7.978381, 2.638434, 5.61322], [7.978381, 7.52374, 16.380567], [6.527527, 1.279512, 15.781252], [7.978381, 3.651701, 15.046752], [6.526361, 6.080819, 14.308514], [7.978381, -0.183036, 13.674236], [6.526042, 2.220571, 13.011956], [7.978381, 4.636144, 12.279825], [6.525895, 7.060767, 11.611807], [7.978381, 0.77705, 10.936743], [6.542191, 3.170051, 10.254882], [7.978381, 5.610525, 9.550332], [6.546159, 8.036728, 8.889989], [7.978381, 1.748146, 8.266387], [6.542175, 4.130111, 7.533574], [7.978381, 6.51044, 6.787596], [6.551204, 0.302908, 6.241517]]}, "relaxed_by_dft_angstrom": {"symbols": ["Ag", "Ag", "Ag", "Ag", "Ag", "Ag", "Ag", "Ag", "Ag", "Ag", "Ag", "Ag", "Ag", "Ag", "Ag", "Ag", "Ag", "Ag", "Ag", "Ag", "Ag", "Ag", "Ag", "Ag", "Ag", "Ag", "Ag", "Ag", "Ag", "Ag", "Ag", "Ag", "Ag", "Ag", "Ag", "Ag", "Ag", "Ag", "Ag", "Ag", "Ag", "Ag", "Ag", "Ag", "Ag", "Ag", "Ag", "Ag", "Ag", "Ag", "Ag", "Ag", "Ag", "Ag", "Ag", "Ag", "Ag", "Ag", "Ag", "Ag", "Ag", "Ag", "Ag", "Ag", "Ag", "Ag", "Ag", "Ag", "Ag", "Ag", "Ag", "Ag", "Ag", "Ag", "Ag", "Ag", "Ag", "Ag", "Ag", "Ag", "Ag", "Ag", "Ag", "Ag", "Ag", "Ag", "Ag", "Ag", "Ag", "Ag", "Ag", "Ag", "Rh", "Ag", "Ag", "Ag"], "cell": [[8.707596, 0.0, 0.0], [0.0, 8.707596, 0.0], [0.0, -0.87076, 22.539511]], "positions": [[0.721484, 5.163415, 16.979704], [2.17322, 0.863494, 18.20768], [0.72187, 3.197608, 18.868879], [2.172344, 5.680365, 19.396302], [0.722202, -0.648815, 20.134296], [2.173452, 1.755188, 20.917722], [0.721779, 4.221805, 21.527433], [2.172872, 6.648041, 22.163055], [0.722579, 1.200766, 0.417227], [2.174155, 3.628558, 1.056967], [0.72081, 6.090569, 1.670574], [2.172282, 8.497629, 2.444896], [0.717426, 2.169812, 3.177946], [2.171602, 4.646678, 3.724652], [0.723548, 6.997866, 4.373889], [2.175354, 2.645931, 5.583409], [2.173798, 7.522357, 16.385031], [0.72164, 1.279512, 15.781252], [2.17335, 3.650329, 15.050373], [0.722805, 6.080819, 14.308514], [2.172353, -0.188887, 13.685363], [0.723124, 2.220571, 13.011956], [2.168366, 4.62971, 12.274083], [0.723271, 7.060767, 11.611807], [2.178337, 0.765686, 10.959707], [0.706975, 3.170051, 10.254882], [2.165842, 5.610497, 9.541395], [0.703008, 8.036728, 8.889989], [2.152967, 1.735993, 8.259], [0.706991, 4.130111, 7.533574], [2.16519, 6.527714, 6.791564], [0.697962, 0.302908, 6.241517], [3.624583, 5.163765, 16.981345], [5.075946, 0.863494, 18.20768], [3.624583, 3.197301, 18.870018], [5.076822, 5.680365, 19.396302], [3.624583, -0.649386, 20.134412], [5.075714, 1.755188, 20.917722], [3.624583, 4.224484, 21.525164], [5.076294, 6.648041, 22.163055], [3.624583, 1.198624, 0.418196], [5.075011, 3.628558, 1.056967], [3.624583, 6.091387, 1.667802], [5.076884, 8.497629, 2.444896], [3.624583, 2.166725, 3.176144], [5.077564, 4.646678, 3.724652], [3.624583, 6.983164, 4.371707], [5.073812, 2.645931, 5.583409], [5.075368, 7.522357, 16.385031], [3.624583, 1.27805, 15.781933], [5.075816, 3.650329, 15.050373], [3.624583, 6.075475, 14.307374], [5.076813, -0.188887, 13.685363], [3.624583, 2.220829, 13.015005], [5.0808, 4.62971, 12.274083], [3.624583, 7.054118, 11.611752], [5.070829, 0.765686, 10.959707], [3.624583, 3.1891, 10.267367], [5.083325, 5.610497, 9.541395], [3.624583, 8.013041, 8.888535], [5.0962, 1.735993, 8.259], [3.624583, 4.160395, 7.510464], [5.083976, 6.527714, 6.791564], [3.624583, 0.295754, 6.201167], [6.527682, 5.163415, 16.979704], [7.978381, 0.862408, 18.206958], [6.527296, 3.197608, 18.868879], [7.978381, 5.681236, 19.396358], [6.526965, -0.648815, 20.134296], [7.978381, 1.755215, 20.918972], [6.527387, 4.221805, 21.527433], [7.978381, 6.647269, 22.162049], [6.526587, 1.200766, 0.417227], [7.978381, 3.629728, 1.06066], [6.528356, 6.090569, 1.670574], [7.978381, 8.495803, 2.438613], [6.53174, 2.169812, 3.177946], [7.978381, 4.642998, 3.739848], [6.525618, 6.997866, 4.373889], [7.978381, 2.638434, 5.61322], [7.978381, 7.52374, 16.380567], [6.527527, 1.279512, 15.781252], [7.978381, 3.651701, 15.046752], [6.526361, 6.080819, 14.308514], [7.978381, -0.183036, 13.674236], [6.526042, 2.220571, 13.011956], [7.978381, 4.636144, 12.279825], [6.525895, 7.060767, 11.611807], [7.978381, 0.77705, 10.936743], [6.542191, 3.170051, 10.254882], [7.978381, 5.610525, 9.550332], [6.546159, 8.036728, 8.889989], [7.978381, 1.748146, 8.266387], [6.542175, 4.130111, 7.533574], [7.978381, 6.51044, 6.787596], [6.551204, 0.302908, 6.241517]]}}, {"cell": "Σ9(221) tilt boundary with one Rh", "site": "in place of one Ag, 0.0 Å from site 10, with like sites only 2.90 Å apart, 12 neighbours at 2.82–2.90 Å and the next at 4.07", "energy_from_the_grain_eV": 0.065, "k_mesh": [4, 4, 2], "energy_eV": -728784.6500472421, "stress_GPa": [[1.0321, -0.0, -0.0], [-0.0, 0.0998, -0.0034], [-0.0, -0.0034, 0.1134]], "total_site_moment_bohr_magnetons": 0.0, "start_made_by": "relaxation in the learned potential PET-OMat", "start_angstrom": {"symbols": ["Ag", "Ag", "Ag", "Ag", "Ag", "Ag", "Ag", "Ag", "Ag", "Ag", "Ag", "Ag", "Ag", "Ag", "Ag", "Ag", "Ag", "Ag", "Ag", "Ag", "Ag", "Ag", "Ag", "Ag", "Ag", "Ag", "Ag", "Ag", "Ag", "Ag", "Ag", "Ag", "Ag", "Ag", "Ag", "Ag", "Ag", "Ag", "Ag", "Ag", "Ag", "Ag", "Ag", "Ag", "Ag", "Ag", "Ag", "Ag", "Ag", "Ag", "Ag", "Ag", "Ag", "Ag", "Ag", "Ag", "Ag", "Ag", "Ag", "Ag", "Ag", "Ag", "Ag", "Ag", "Ag", "Ag", "Ag", "Ag", "Ag", "Ag", "Ag", "Ag", "Ag", "Rh", "Ag", "Ag", "Ag", "Ag", "Ag", "Ag", "Ag", "Ag", "Ag", "Ag", "Ag", "Ag", "Ag", "Ag", "Ag", "Ag", "Ag", "Ag", "Ag", "Ag", "Ag", "Ag"], "cell": [[8.707596, 0.0, 0.0], [0.0, 8.707596, 0.0], [0.0, -0.87076, 22.539511]], "positions": [[0.721508, 5.17333, 17.000462], [2.171882, 0.860096, 18.215182], [0.723304, 3.1984, 18.876225], [2.167611, 5.66881, 19.42825], [0.721515, -0.644275, 20.145937], [2.179175, 1.755803, 20.915898], [0.703971, 4.202619, 21.551417], [2.165058, 6.655211, 22.177276], [0.706082, 1.23173, 0.418337], [2.154457, 3.629677, 1.053934], [0.707212, 6.055411, 1.660846], [2.161613, 8.488631, 2.428594], [0.708035, 2.201485, 3.125353], [2.185804, 4.644602, 3.727705], [0.719576, 6.97122, 4.354252], [2.169247, 2.637468, 5.570319], [2.172604, 7.52844, 16.386224], [0.72053, 1.280391, 15.790797], [2.17381, 3.654999, 15.070114], [0.721689, 6.080755, 14.322394], [2.173612, -0.187791, 13.68462], [0.722508, 2.220964, 13.024815], [2.172782, 4.634238, 12.293687], [0.721694, 7.053789, 11.615299], [2.173094, 0.764069, 10.956171], [0.721253, 3.185246, 10.276387], [2.172703, 5.596735, 9.543021], [0.721237, 8.005525, 8.884095], [2.172657, 1.7396, 8.254487], [0.722327, 4.164693, 7.498964], [2.172882, 6.536974, 6.776655], [0.71934, 0.294481, 6.184455], [3.624583, 5.181196, 17.001688], [5.077285, 0.860096, 18.215182], [3.624583, 3.196745, 18.869172], [5.081555, 5.66881, 19.42825], [3.624583, -0.65565, 20.141426], [5.069992, 1.755803, 20.915898], [3.624583, 4.222616, 21.532399], [5.084109, 6.655211, 22.177276], [3.624583, 1.205809, 0.416278], [5.094709, 3.629677, 1.053934], [3.624583, 6.084212, 1.665511], [5.087553, 8.488631, 2.428594], [3.624583, 2.154094, 3.164783], [5.063362, 4.644602, 3.727705], [3.624583, 6.990072, 4.355287], [5.079919, 2.637468, 5.570319], [5.076562, 7.52844, 16.386224], [3.624583, 1.279869, 15.789304], [5.075356, 3.654999, 15.070114], [3.624583, 6.080524, 14.31952], [5.075554, -0.187791, 13.68462], [3.624583, 2.221925, 13.024867], [5.076385, 4.634238, 12.293687], [3.624583, 7.052737, 11.61271], [5.076072, 0.764069, 10.956171], [3.624583, 3.186616, 10.277408], [5.076463, 5.596735, 9.543021], [3.624583, 8.004465, 8.885846], [5.076509, 1.7396, 8.254487], [3.624583, 4.162259, 7.498782], [5.076284, 6.536974, 6.776655], [3.624583, 0.295557, 6.197253], [6.527658, 5.17333, 17.000462], [7.978381, 0.868315, 18.227305], [6.525862, 3.1984, 18.876225], [7.978381, 5.683135, 19.417844], [6.527652, -0.644275, 20.145937], [7.978381, 1.77351, 20.943263], [6.545196, 4.202619, 21.551417], [7.978381, 6.655255, 22.174154], [6.543084, 1.23173, 0.418337], [7.978381, 3.626584, 1.04785], [6.541954, 6.055411, 1.660846], [7.978381, 8.489522, 2.437996], [6.541131, 2.201485, 3.125353], [7.978381, 4.630273, 3.678881], [6.52959, 6.97122, 4.354252], [7.978381, 2.651954, 5.565319], [7.978381, 7.530025, 16.395905], [6.528636, 1.280391, 15.790797], [7.978381, 3.654636, 15.066165], [6.527478, 6.080755, 14.322394], [7.978381, -0.187772, 13.687593], [6.526658, 2.220964, 13.024815], [7.978381, 4.63465, 12.293989], [6.527472, 7.053789, 11.615299], [7.978381, 0.76507, 10.954884], [6.527913, 3.185246, 10.276387], [7.978381, 5.597366, 9.544629], [6.52793, 8.005525, 8.884095], [7.978381, 1.740539, 8.247411], [6.526839, 4.164693, 7.498964], [7.978381, 6.535427, 6.777031], [6.529826, 0.294481, 6.184455]]}, "relaxed_by_dft_angstrom": {"symbols": ["Ag", "Ag", "Ag", "Ag", "Ag", "Ag", "Ag", "Ag", "Ag", "Ag", "Ag", "Ag", "Ag", "Ag", "Ag", "Ag", "Ag", "Ag", "Ag", "Ag", "Ag", "Ag", "Ag", "Ag", "Ag", "Ag", "Ag", "Ag", "Ag", "Ag", "Ag", "Ag", "Ag", "Ag", "Ag", "Ag", "Ag", "Ag", "Ag", "Ag", "Ag", "Ag", "Ag", "Ag", "Ag", "Ag", "Ag", "Ag", "Ag", "Ag", "Ag", "Ag", "Ag", "Ag", "Ag", "Ag", "Ag", "Ag", "Ag", "Ag", "Ag", "Ag", "Ag", "Ag", "Ag", "Ag", "Ag", "Ag", "Ag", "Ag", "Ag", "Ag", "Ag", "Rh", "Ag", "Ag", "Ag", "Ag", "Ag", "Ag", "Ag", "Ag", "Ag", "Ag", "Ag", "Ag", "Ag", "Ag", "Ag", "Ag", "Ag", "Ag", "Ag", "Ag", "Ag", "Ag"], "cell": [[8.707596, 0.0, 0.0], [0.0, 8.707596, 0.0], [0.0, -0.87076, 22.539511]], "positions": [[0.721508, 5.17333, 17.000462], [2.171882, 0.860096, 18.215182], [0.723304, 3.1984, 18.876225], [2.167611, 5.66881, 19.42825], [0.721515, -0.644275, 20.145937], [2.179175, 1.755803, 20.915898], [0.703971, 4.202619, 21.551417], [2.165058, 6.655211, 22.177276], [0.706082, 1.23173, 0.418337], [2.154457, 3.629677, 1.053934], [0.707212, 6.055411, 1.660846], [2.161613, 8.488631, 2.428594], [0.708035, 2.201485, 3.125353], [2.185804, 4.644602, 3.727705], [0.719576, 6.97122, 4.354252], [2.169247, 2.637468, 5.570319], [2.172604, 7.52844, 16.386224], [0.72053, 1.280391, 15.790797], [2.17381, 3.654999, 15.070114], [0.721689, 6.080755, 14.322394], [2.173612, -0.187791, 13.68462], [0.722508, 2.220964, 13.024815], [2.172782, 4.634238, 12.293687], [0.721694, 7.053789, 11.615299], [2.173094, 0.764069, 10.956171], [0.721253, 3.185246, 10.276387], [2.172703, 5.596735, 9.543021], [0.721237, 8.005525, 8.884095], [2.172657, 1.7396, 8.254487], [0.722327, 4.164693, 7.498964], [2.172882, 6.536974, 6.776655], [0.71934, 0.294481, 6.184455], [3.624583, 5.181196, 17.001688], [5.077285, 0.860096, 18.215182], [3.624583, 3.196745, 18.869172], [5.081555, 5.66881, 19.42825], [3.624583, -0.65565, 20.141426], [5.069992, 1.755803, 20.915898], [3.624583, 4.222616, 21.532399], [5.084109, 6.655211, 22.177276], [3.624583, 1.205809, 0.416278], [5.094709, 3.629677, 1.053934], [3.624583, 6.084212, 1.665511], [5.087553, 8.488631, 2.428594], [3.624583, 2.154094, 3.164783], [5.063362, 4.644602, 3.727705], [3.624583, 6.990072, 4.355287], [5.079919, 2.637468, 5.570319], [5.076562, 7.52844, 16.386224], [3.624583, 1.279869, 15.789304], [5.075356, 3.654999, 15.070114], [3.624583, 6.080524, 14.31952], [5.075554, -0.187791, 13.68462], [3.624583, 2.221925, 13.024867], [5.076385, 4.634238, 12.293687], [3.624583, 7.052737, 11.61271], [5.076072, 0.764069, 10.956171], [3.624583, 3.186616, 10.277408], [5.076463, 5.596735, 9.543021], [3.624583, 8.004465, 8.885846], [5.076509, 1.7396, 8.254487], [3.624583, 4.162259, 7.498782], [5.076284, 6.536974, 6.776655], [3.624583, 0.295557, 6.197253], [6.527658, 5.17333, 17.000462], [7.978381, 0.868315, 18.227305], [6.525862, 3.1984, 18.876225], [7.978381, 5.683135, 19.417844], [6.527652, -0.644275, 20.145937], [7.978381, 1.77351, 20.943263], [6.545196, 4.202619, 21.551417], [7.978381, 6.655255, 22.174154], [6.543084, 1.23173, 0.418337], [7.978381, 3.626584, 1.04785], [6.541954, 6.055411, 1.660846], [7.978381, 8.489522, 2.437996], [6.541131, 2.201485, 3.125353], [7.978381, 4.630273, 3.678881], [6.52959, 6.97122, 4.354252], [7.978381, 2.651954, 5.565319], [7.978381, 7.530025, 16.395905], [6.528636, 1.280391, 15.790797], [7.978381, 3.654636, 15.066165], [6.527478, 6.080755, 14.322394], [7.978381, -0.187772, 13.687593], [6.526658, 2.220964, 13.024815], [7.978381, 4.63465, 12.293989], [6.527472, 7.053789, 11.615299], [7.978381, 0.76507, 10.954884], [6.527913, 3.185246, 10.276387], [7.978381, 5.597366, 9.544629], [6.52793, 8.005525, 8.884095], [7.978381, 1.740539, 8.247411], [6.526839, 4.164693, 7.498964], [7.978381, 6.535427, 6.777031], [6.529826, 0.294481, 6.184455]]}}, {"cell": "Σ9(221) tilt boundary with one Rh", "site": "in place of one Ag, 0.1 Å from site 7, with like sites only 2.90 Å apart, 11 neighbours at 2.80–2.88 Å and the next at 4.06", "energy_from_the_grain_eV": 0.088, "k_mesh": [4, 4, 2], "energy_eV": -728784.6238670974, "stress_GPa": [[1.11, -0.0, -0.0], [-0.0, 0.178, -0.0264], [-0.0, -0.0264, 0.193]], "total_site_moment_bohr_magnetons": 0.0, "start_made_by": "relaxation in the learned potential PET-OMat", "start_angstrom": {"symbols": ["Ag", "Ag", "Ag", "Ag", "Ag", "Ag", "Ag", "Ag", "Ag", "Ag", "Ag", "Ag", "Ag", "Ag", "Ag", "Ag", "Ag", "Ag", "Ag", "Ag", "Ag", "Ag", "Ag", "Ag", "Ag", "Ag", "Ag", "Ag", "Ag", "Rh", "Ag", "Ag", "Ag", "Ag", "Ag", "Ag", "Ag", "Ag", "Ag", "Ag", "Ag", "Ag", "Ag", "Ag", "Ag", "Ag", "Ag", "Ag", "Ag", "Ag", "Ag", "Ag", "Ag", "Ag", "Ag", "Ag", "Ag", "Ag", "Ag", "Ag", "Ag", "Ag", "Ag", "Ag", "Ag", "Ag", "Ag", "Ag", "Ag", "Ag", "Ag", "Ag", "Ag", "Ag", "Ag", "Ag", "Ag", "Ag", "Ag", "Ag", "Ag", "Ag", "Ag", "Ag", "Ag", "Ag", "Ag", "Ag", "Ag", "Ag", "Ag", "Ag", "Ag", "Ag", "Ag", "Ag"], "cell": [[8.707596, 0.0, 0.0], [0.0, 8.707596, 0.0], [0.0, -0.87076, 22.539511]], "positions": [[0.722051, 5.163113, 16.982785], [2.172474, 0.863107, 18.205889], [0.722051, 3.195182, 18.872556], [2.173135, 5.675701, 19.400786], [0.722051, -0.651296, 20.132435], [2.173157, 1.748936, 20.922012], [0.722051, 4.214218, 21.53008], [2.173367, 6.646432, 22.160311], [0.722051, 1.194732, 0.42454], [2.173728, 3.613624, 1.066283], [0.722051, 6.088236, 1.658093], [2.173794, 8.494755, 2.446251], [0.722051, 2.155252, 3.205655], [2.171758, 4.648753, 3.710319], [0.722051, 6.984246, 4.356047], [2.146626, 2.730443, 5.630479], [2.17302, 7.522139, 16.384234], [0.722051, 1.277248, 15.773806], [2.172446, 3.648483, 15.052956], [0.722051, 6.081303, 14.310419], [2.173137, -0.186557, 13.678761], [0.722051, 2.226296, 12.99407], [2.173375, 4.637711, 12.287816], [0.722051, 7.06339, 11.606549], [2.173504, 0.765199, 10.944924], [0.722051, 3.206877, 10.247918], [2.161263, 5.603075, 9.537488], [0.722051, 8.008952, 8.863773], [2.162246, 1.756367, 8.254477], [0.722051, 4.147523, 7.593145], [2.14678, 6.473914, 6.765465], [0.722051, 0.306937, 6.176736], [3.624086, 5.16287, 16.984966], [5.075849, 0.863795, 18.206717], [3.62422, 3.194484, 18.873144], [5.075849, 5.675029, 19.402096], [3.625073, -0.651266, 20.132724], [5.075849, 1.748935, 20.922493], [3.624217, 4.214162, 21.531287], [5.075849, 6.644785, 22.161581], [3.624778, 1.194899, 0.425222], [5.075849, 3.613291, 1.067837], [3.624074, 6.08632, 1.661537], [5.075849, 8.491713, 2.44308], [3.619464, 2.152637, 3.214046], [5.075849, 4.642152, 3.714914], [3.624002, 6.979841, 4.366135], [5.075849, 2.677504, 5.609314], [5.075849, 7.521673, 16.386732], [3.624878, 1.275254, 15.778953], [5.075849, 3.647696, 15.055311], [3.624308, 6.081042, 14.313253], [5.075849, -0.192038, 13.678389], [3.623134, 2.217454, 13.014131], [5.075849, 4.637581, 12.293497], [3.62116, 7.054733, 11.602275], [5.075849, 0.759713, 10.948165], [3.628334, 3.189044, 10.282951], [5.075849, 5.610464, 9.550841], [3.616083, 8.011475, 8.865148], [5.075849, 1.741248, 8.259203], [3.606482, 4.174859, 7.539724], [5.075849, 6.542918, 6.778798], [3.608064, 0.314865, 6.180662], [6.527612, 5.16287, 16.984966], [7.979225, 0.863107, 18.205889], [6.527478, 3.194484, 18.873144], [7.978563, 5.675701, 19.400786], [6.526625, -0.651266, 20.132724], [7.978541, 1.748936, 20.922012], [6.527481, 4.214162, 21.531287], [7.978331, 6.646432, 22.160311], [6.52692, 1.194899, 0.425222], [7.97797, 3.613624, 1.066283], [6.527624, 6.08632, 1.661537], [7.977904, 8.494755, 2.446251], [6.532234, 2.152637, 3.214046], [7.97994, 4.648753, 3.710319], [6.527696, 6.979841, 4.366135], [8.005072, 2.730443, 5.630479], [7.978678, 7.522139, 16.384234], [6.52682, 1.275254, 15.778953], [7.979252, 3.648483, 15.052956], [6.52739, 6.081042, 14.313253], [7.978561, -0.186557, 13.678761], [6.528564, 2.217454, 13.014131], [7.978323, 4.637711, 12.287816], [6.530538, 7.054733, 11.602275], [7.978194, 0.765199, 10.944924], [6.523364, 3.189044, 10.282951], [7.990435, 5.603075, 9.537488], [6.535615, 8.011475, 8.865148], [7.989453, 1.756367, 8.254477], [6.545217, 4.174859, 7.539724], [8.004919, 6.473914, 6.765465], [6.543634, 0.314865, 6.180662]]}, "relaxed_by_dft_angstrom": {"symbols": ["Ag", "Ag", "Ag", "Ag", "Ag", "Ag", "Ag", "Ag", "Ag", "Ag", "Ag", "Ag", "Ag", "Ag", "Ag", "Ag", "Ag", "Ag", "Ag", "Ag", "Ag", "Ag", "Ag", "Ag", "Ag", "Ag", "Ag", "Ag", "Ag", "Rh", "Ag", "Ag", "Ag", "Ag", "Ag", "Ag", "Ag", "Ag", "Ag", "Ag", "Ag", "Ag", "Ag", "Ag", "Ag", "Ag", "Ag", "Ag", "Ag", "Ag", "Ag", "Ag", "Ag", "Ag", "Ag", "Ag", "Ag", "Ag", "Ag", "Ag", "Ag", "Ag", "Ag", "Ag", "Ag", "Ag", "Ag", "Ag", "Ag", "Ag", "Ag", "Ag", "Ag", "Ag", "Ag", "Ag", "Ag", "Ag", "Ag", "Ag", "Ag", "Ag", "Ag", "Ag", "Ag", "Ag", "Ag", "Ag", "Ag", "Ag", "Ag", "Ag", "Ag", "Ag", "Ag", "Ag"], "cell": [[8.707596, 0.0, 0.0], [0.0, 8.707596, 0.0], [0.0, -0.87076, 22.539511]], "positions": [[0.722051, 5.169754, 16.982644], [2.172259, 0.865053, 18.211889], [0.722051, 3.200966, 18.860632], [2.173666, 5.685758, 19.400316], [0.722051, -0.654534, 20.128654], [2.172982, 1.753144, 20.917606], [0.722051, 4.215689, 21.527397], [2.17289, 6.646417, 22.16672], [0.722051, 1.194821, 0.419735], [2.172951, 3.609931, 1.073383], [0.722051, 6.082492, 1.663582], [2.173442, 8.497224, 2.451275], [0.722051, 2.143605, 3.213453], [2.172145, 4.644681, 3.724852], [0.722051, 6.980717, 4.352839], [2.146552, 2.722878, 5.630557], [2.173035, 7.526949, 16.395113], [0.722051, 1.281239, 15.779503], [2.171021, 3.643446, 15.063142], [0.722051, 6.084205, 14.313228], [2.172015, -0.183569, 13.682531], [0.722051, 2.228232, 12.992053], [2.173506, 4.634845, 12.291463], [0.722051, 7.059719, 11.605191], [2.171871, 0.765468, 10.941407], [0.722051, 3.210961, 10.240259], [2.160335, 5.599974, 9.536795], [0.722051, 8.008394, 8.855749], [2.161404, 1.75513, 8.251415], [0.722051, 4.151035, 7.577325], [2.145809, 6.472494, 6.763531], [0.722051, 0.306668, 6.16331], [3.622917, 5.165574, 16.984199], [5.075849, 0.864911, 18.211026], [3.624775, 3.197992, 18.86082], [5.075849, 5.685763, 19.39744], [3.625505, -0.655055, 20.13], [5.075849, 1.752265, 20.917396], [3.624731, 4.214428, 21.527857], [5.075849, 6.6421, 22.168217], [3.624732, 1.194377, 0.419191], [5.075849, 3.609761, 1.074338], [3.622887, 6.081879, 1.667788], [5.075849, 8.495971, 2.447646], [3.61974, 2.144509, 3.216022], [5.075849, 4.642194, 3.729386], [3.622961, 6.980068, 4.364614], [5.075849, 2.673484, 5.609356], [5.075849, 7.523936, 16.400666], [3.625449, 1.281267, 15.784305], [5.075849, 3.645672, 15.064693], [3.623419, 6.085306, 14.316308], [5.075849, -0.189541, 13.684454], [3.624133, 2.219606, 13.010643], [5.075849, 4.637686, 12.297539], [3.620621, 7.054817, 11.602681], [5.075849, 0.757543, 10.943683], [3.62762, 3.19028, 10.275291], [5.075849, 5.604974, 9.551276], [3.614968, 8.006505, 8.856734], [5.075849, 1.740128, 8.254912], [3.606224, 4.178553, 7.528079], [5.075849, 6.537814, 6.776067], [3.607072, 0.314846, 6.170048], [6.528781, 5.165574, 16.984199], [7.979439, 0.865053, 18.211889], [6.526923, 3.197992, 18.86082], [7.978032, 5.685758, 19.400316], [6.526193, -0.655055, 20.13], [7.978716, 1.753144, 20.917606], [6.526967, 4.214428, 21.527857], [7.978808, 6.646417, 22.16672], [6.526966, 1.194377, 0.419191], [7.978747, 3.609931, 1.073383], [6.528811, 6.081879, 1.667788], [7.978256, 8.497224, 2.451275], [6.531958, 2.144509, 3.216022], [7.979553, 4.644681, 3.724852], [6.528737, 6.980068, 4.364614], [8.005146, 2.722878, 5.630557], [7.978663, 7.526949, 16.395113], [6.526249, 1.281267, 15.784305], [7.980677, 3.643446, 15.063142], [6.528279, 6.085306, 14.316308], [7.979683, -0.183569, 13.682531], [6.527565, 2.219606, 13.010643], [7.978192, 4.634845, 12.291463], [6.531078, 7.054817, 11.602681], [7.979827, 0.765468, 10.941407], [6.524078, 3.19028, 10.275291], [7.991363, 5.599974, 9.536795], [6.53673, 8.006505, 8.856734], [7.990294, 1.75513, 8.251415], [6.545474, 4.178553, 7.528079], [8.005889, 6.472494, 6.763531], [6.544626, 0.314846, 6.170048]]}}, {"cell": "clean Σ5(100) twist boundary", "dft_version": "0.2.0", "k_mesh": [4, 4, 2], "energy_eV": -760389.0121489483, "stress_GPa": [[1.06, -0.0286, 0.0035], [-0.0286, 1.1029, 0.0017], [0.0035, 0.0017, 0.3469]], "total_site_moment_bohr_magnetons": 0.0, "start_made_by": "relaxation in the learned potential PET-OMat", "start_angstrom": {"symbols": ["Ag", "Ag", "Ag", "Ag", "Ag", "Ag", "Ag", "Ag", "Ag", "Ag", "Ag", "Ag", "Ag", "Ag", "Ag", "Ag", "Ag", "Ag", "Ag", "Ag", "Ag", "Ag", "Ag", "Ag", "Ag", "Ag", "Ag", "Ag", "Ag", "Ag", "Ag", "Ag", "Ag", "Ag", "Ag", "Ag", "Ag", "Ag", "Ag", "Ag", "Ag", "Ag", "Ag", "Ag", "Ag", "Ag", "Ag", "Ag", "Ag", "Ag", "Ag", "Ag", "Ag", "Ag", "Ag", "Ag", "Ag", "Ag", "Ag", "Ag", "Ag", "Ag", "Ag", "Ag", "Ag", "Ag", "Ag", "Ag", "Ag", "Ag", "Ag", "Ag", "Ag", "Ag", "Ag", "Ag", "Ag", "Ag", "Ag", "Ag", "Ag", "Ag", "Ag", "Ag", "Ag", "Ag", "Ag", "Ag", "Ag", "Ag", "Ag", "Ag", "Ag", "Ag", "Ag", "Ag", "Ag", "Ag", "Ag", "Ag"], "cell": [[8.707596, -2.902532, 0.0], [2.902532, 8.707596, 0.0], [2.322026, 1.161013, 21.199068]], "positions": [[11.021211, 4.079211, 16.88076], [5.206446, 4.1582, 17.155065], [5.296016, 6.994522, 17.153913], [2.237293, 1.16633, 17.154943], [11.03289, 1.100667, 17.155405], [12.455213, 5.500447, 19.139728], [6.668747, 5.534104, 19.210138], [9.589259, 2.657854, 19.149111], [3.795747, 2.606174, 19.139265], [3.732892, 5.552141, 19.139755], [-0.008127, 0.016319, 0.010571], [8.709951, 0.014754, 0.010355], [8.705249, 2.922838, 0.026208], [5.210651, 4.075877, 21.194002], [2.883923, 5.822948, 0.010787], [1.460686, 1.498269, 2.080482], [10.183007, 1.446574, 2.080454], [10.120153, 4.392542, 2.080945], [4.32664, 4.340861, 2.071099], [7.247153, 1.464612, 2.010072], [2.894688, 2.919504, 4.33945], [2.883009, 5.898048, 4.064805], [11.678606, 5.832385, 4.065267], [8.619883, 0.004194, 4.066297], [8.709453, 2.840515, 4.065145], [4.288993, 7.327638, 14.664679], [9.570921, -0.274099, 14.938984], [9.044216, 3.734495, 14.664339], [11.366513, 2.102775, 14.664801], [4.868726, 3.152712, 14.665831], [9.279566, 1.719918, 12.680479], [2.859581, 2.92118, 12.670633], [11.018485, 4.080808, 12.609606], [4.670999, 5.236505, 12.680016], [12.765568, 6.440314, 12.679989], [11.311748, 2.048092, 10.610105], [4.931215, 3.218429, 10.609889], [4.352328, 7.274881, 10.625742], [9.563571, -0.276166, 10.594468], [8.984685, 3.780286, 10.610321], [4.636334, 5.278797, 8.539731], [1.150331, 0.558401, 8.540221], [9.2449, 1.762211, 8.540194], [2.897414, 2.917907, 8.610604], [11.056318, 4.077535, 8.549577], [9.626907, -0.328923, 6.555531], [9.047174, 3.846004, 6.554378], [2.549387, 4.89594, 6.555409], [4.871683, 3.26422, 6.555871], [4.344979, 7.272814, 6.281226], [5.216147, 1.176679, 16.88076], [11.01151, 7.060732, 17.155065], [8.198548, 1.189458, 17.153913], [8.042357, 4.068862, 17.154943], [8.130358, 6.905731, 17.155405], [6.650149, 2.597915, 19.139728], [9.571279, -0.27096, 19.210138], [6.686728, 8.462918, 19.149111], [9.600811, 5.508705, 19.139265], [6.635424, -0.252923, 19.139755], [5.796937, 2.918851, 0.010571], [5.807419, 5.819818, 0.010355], [2.900185, 0.020306, 0.026208], [11.015715, 6.978409, 21.194002], [5.786455, 0.017884, 0.010787], [7.26575, 4.400801, 2.080482], [7.280476, 7.251638, 2.080454], [4.315089, 1.49001, 2.080945], [7.229172, -1.464203, 2.071099], [4.344621, 7.269675, 2.010072], [8.699752, 5.822036, 4.33945], [5.785541, 0.092984, 4.064805], [5.873543, 2.929853, 4.065267], [5.717351, 5.809258, 4.066297], [2.904389, -0.062016, 4.065145], [7.191525, 1.522574, 14.664679], [6.668389, 5.530965, 14.938984], [3.239152, 0.831964, 14.664339], [8.463981, 7.907839, 14.664801], [10.673789, 6.055243, 14.665831], [6.377034, 7.524982, 12.680479], [8.664645, 5.823712, 12.670633], [5.213421, 1.178276, 12.609606], [7.573531, -0.568559, 12.680016], [6.960504, 3.537782, 12.679989], [5.506684, -0.85444, 10.610105], [10.736278, 6.120961, 10.609889], [7.25486, 1.469817, 10.625742], [6.661039, 5.528898, 10.594468], [3.179621, 0.877754, 10.610321], [7.538866, -0.526266, 8.539731], [6.955395, 3.460933, 8.540221], [6.342368, 7.567275, 8.540194], [8.702478, 5.820439, 8.610604], [5.251254, 1.175003, 8.549577], [6.724375, 5.476141, 6.555531], [3.24211, 0.943472, 6.554378], [5.451919, -0.909124, 6.555409], [10.676747, 6.166752, 6.555871], [7.247511, 1.46775, 6.281226]]}, "relaxed_by_dft_angstrom": {"symbols": ["Ag", "Ag", "Ag", "Ag", "Ag", "Ag", "Ag", "Ag", "Ag", "Ag", "Ag", "Ag", "Ag", "Ag", "Ag", "Ag", "Ag", "Ag", "Ag", "Ag", "Ag", "Ag", "Ag", "Ag", "Ag", "Ag", "Ag", "Ag", "Ag", "Ag", "Ag", "Ag", "Ag", "Ag", "Ag", "Ag", "Ag", "Ag", "Ag", "Ag", "Ag", "Ag", "Ag", "Ag", "Ag", "Ag", "Ag", "Ag", "Ag", "Ag", "Ag", "Ag", "Ag", "Ag", "Ag", "Ag", "Ag", "Ag", "Ag", "Ag", "Ag", "Ag", "Ag", "Ag", "Ag", "Ag", "Ag", "Ag", "Ag", "Ag", "Ag", "Ag", "Ag", "Ag", "Ag", "Ag", "Ag", "Ag", "Ag", "Ag", "Ag", "Ag", "Ag", "Ag", "Ag", "Ag", "Ag", "Ag", "Ag", "Ag", "Ag", "Ag", "Ag", "Ag", "Ag", "Ag", "Ag", "Ag", "Ag", "Ag"], "cell": [[8.707596, -2.902532, 0.0], [2.902532, 8.707596, 0.0], [2.322026, 1.161013, 21.199068]], "positions": [[11.021211, 4.079211, 16.88076], [5.206446, 4.1582, 17.155065], [5.296016, 6.994522, 17.153913], [2.237293, 1.16633, 17.154943], [11.03289, 1.100667, 17.155405], [12.455213, 5.500447, 19.139728], [6.668747, 5.534104, 19.210138], [9.58926, 2.657854, 19.149111], [3.795747, 2.606173, 19.139265], [3.732892, 5.552141, 19.139755], [-0.008127, 0.016319, 0.010571], [8.709951, 0.014754, 0.010355], [8.705249, 2.922838, 0.026208], [5.210651, 4.075877, 21.194002], [2.883923, 5.822948, 0.010787], [1.460686, 1.498269, 2.080482], [10.183007, 1.446574, 2.080455], [10.120153, 4.392542, 2.080945], [4.32664, 4.340861, 2.071099], [7.247153, 1.464611, 2.010072], [2.894688, 2.919504, 4.33945], [2.883009, 5.898048, 4.064805], [11.678607, 5.832385, 4.065267], [8.619883, 0.004194, 4.066297], [8.709453, 2.840515, 4.065145], [4.288993, 7.327638, 14.664679], [9.570921, -0.274099, 14.938984], [9.044217, 3.734495, 14.664339], [11.366513, 2.102775, 14.664801], [4.868726, 3.152711, 14.665831], [9.279566, 1.719918, 12.680479], [2.859581, 2.92118, 12.670633], [11.018485, 4.080808, 12.609606], [4.670999, 5.236505, 12.680016], [12.765568, 6.440314, 12.679989], [11.311748, 2.048092, 10.610105], [4.931215, 3.218429, 10.609889], [4.352328, 7.274881, 10.625742], [9.563571, -0.276166, 10.594468], [8.984685, 3.780286, 10.610321], [4.636334, 5.278797, 8.539731], [1.150331, 0.558401, 8.540221], [9.2449, 1.762211, 8.540194], [2.897414, 2.917907, 8.610604], [11.056318, 4.077535, 8.549577], [9.626907, -0.328923, 6.555531], [9.047174, 3.846004, 6.554379], [2.549387, 4.89594, 6.555409], [4.871683, 3.26422, 6.555871], [4.344979, 7.272814, 6.281226], [5.216147, 1.176679, 16.88076], [11.01151, 7.060732, 17.155065], [8.198548, 1.189458, 17.153913], [8.042357, 4.068862, 17.154943], [8.130358, 6.905731, 17.155405], [6.650149, 2.597915, 19.139728], [9.571279, -0.27096, 19.210138], [6.686728, 8.462918, 19.149111], [9.600811, 5.508705, 19.139265], [6.635424, -0.252923, 19.139755], [5.796937, 2.918851, 0.010571], [5.807419, 5.819818, 0.010355], [2.900185, 0.020306, 0.026208], [11.015715, 6.978409, 21.194002], [5.786455, 0.017884, 0.010787], [7.26575, 4.400801, 2.080482], [7.280475, 7.251638, 2.080455], [4.315089, 1.49001, 2.080945], [7.229172, -1.464203, 2.071099], [4.344621, 7.269675, 2.010072], [8.699752, 5.822036, 4.33945], [5.785541, 0.092984, 4.064805], [5.873543, 2.929853, 4.065267], [5.717351, 5.809258, 4.066297], [2.904389, -0.062017, 4.065145], [7.191525, 1.522574, 14.664679], [6.668389, 5.530965, 14.938984], [3.239153, 0.831963, 14.664339], [8.463981, 7.907839, 14.664801], [10.67379, 6.055243, 14.665831], [6.377034, 7.524982, 12.680479], [8.664645, 5.823712, 12.670633], [5.213421, 1.178276, 12.609606], [7.573531, -0.568559, 12.680016], [6.960504, 3.537782, 12.679989], [5.506684, -0.85444, 10.610105], [10.736279, 6.120961, 10.609889], [7.25486, 1.469817, 10.625742], [6.661039, 5.528898, 10.594468], [3.179621, 0.877754, 10.610321], [7.538866, -0.526267, 8.539731], [6.955395, 3.460933, 8.540221], [6.342368, 7.567275, 8.540194], [8.702478, 5.820439, 8.610604], [5.251254, 1.175003, 8.549577], [6.724375, 5.476141, 6.555531], [3.24211, 0.943472, 6.554379], [5.451919, -0.909124, 6.555409], [10.676747, 6.166752, 6.555871], [7.247511, 1.46775, 6.281226]]}}, {"cell": "Σ5(100) twist boundary with one Rh", "site": "in place of one Ag, 0.0 Å from site 4, 12 neighbours at 2.82–2.89 Å and the next at 4.05", "energy_from_the_grain_eV": -0.004, "k_mesh": [4, 4, 2], "energy_eV": -759199.7674727993, "stress_GPa": [[1.3218, -0.0256, -0.0213], [-0.0256, 1.3671, -0.0122], [-0.0213, -0.0122, 0.5477]], "total_site_moment_bohr_magnetons": 0.0, "start_made_by": "relaxation in the learned potential PET-OMat", "start_angstrom": {"symbols": ["Ag", "Ag", "Ag", "Ag", "Ag", "Ag", "Ag", "Ag", "Ag", "Ag", "Ag", "Ag", "Ag", "Ag", "Ag", "Ag", "Ag", "Ag", "Ag", "Ag", "Ag", "Ag", "Ag", "Ag", "Ag", "Ag", "Ag", "Ag", "Ag", "Ag", "Ag", "Ag", "Ag", "Ag", "Ag", "Ag", "Ag", "Ag", "Ag", "Ag", "Ag", "Ag", "Ag", "Ag", "Ag", "Ag", "Ag", "Ag", "Ag", "Ag", "Ag", "Ag", "Ag", "Ag", "Ag", "Ag", "Ag", "Ag", "Ag", "Ag", "Ag", "Ag", "Ag", "Ag", "Ag", "Ag", "Ag", "Ag", "Ag", "Ag", "Ag", "Ag", "Ag", "Ag", "Ag", "Ag", "Ag", "Ag", "Ag", "Ag", "Ag", "Ag", "Ag", "Ag", "Ag", "Ag", "Ag", "Ag", "Ag", "Ag", "Ag", "Ag", "Ag", "Rh", "Ag", "Ag", "Ag", "Ag", "Ag", "Ag"], "cell": [[8.707596, -2.902532, 0.0], [2.902532, 8.707596, 0.0], [2.322026, 1.161013, 21.199068]], "positions": [[11.024322, 4.08566, 16.881148], [5.209567, 4.168699, 17.151116], [5.299908, 7.007842, 17.151503], [2.2435, 1.180659, 17.155861], [11.035206, 1.114424, 17.156739], [12.461088, 5.512599, 19.1446], [6.67028, 5.546009, 19.215124], [9.591588, 2.668264, 19.155542], [3.799555, 2.618893, 19.14337], [3.73707, 5.563948, 19.143718], [-0.005981, 0.029693, 0.020773], [8.71124, 0.026613, 0.020218], [8.710349, 2.934995, 0.036532], [5.213469, 4.086396, 21.200784], [2.888198, 5.835515, 0.020666], [1.460049, 1.510979, 2.091105], [10.188088, 1.460207, 2.090675], [10.126946, 4.40709, 2.098806], [4.332187, 4.349243, 2.081811], [7.24874, 1.475229, 2.024274], [2.896083, 2.925222, 4.351035], [2.891764, 5.910329, 4.078918], [11.680861, 5.85788, 4.095414], [8.618903, 0.023608, 4.077563], [8.724029, 2.850357, 4.090403], [4.287321, 7.318643, 14.657235], [9.570584, -0.275832, 14.93201], [9.040457, 3.725397, 14.666271], [11.36124, 2.096122, 14.654291], [4.866099, 3.151289, 14.658846], [9.273255, 1.721915, 12.663564], [2.855624, 2.915453, 12.66213], [11.009198, 4.076754, 12.604193], [4.670535, 5.236486, 12.664674], [12.760505, 6.428448, 12.665631], [11.296638, 2.042858, 10.601608], [4.928268, 3.226178, 10.60306], [4.350746, 7.270547, 10.622577], [9.562371, -0.293778, 10.586973], [8.973234, 3.795906, 10.589502], [4.605301, 5.303354, 8.53873], [1.179771, 0.524812, 8.538842], [9.215051, 1.726697, 8.537723], [2.895492, 2.914409, 8.60455], [11.007508, 4.081985, 8.562841], [9.62198, -0.372804, 6.560389], [9.003074, 3.859644, 6.592851], [2.5116, 4.895397, 6.560051], [4.873325, 3.295213, 6.56418], [4.345011, 7.272552, 6.292118], [5.219214, 1.185396, 16.877093], [11.016362, 7.069954, 17.155606], [8.202839, 1.203483, 17.148991], [8.048268, 4.084266, 17.161215], [8.134024, 6.918718, 17.161215], [6.653362, 2.608446, 19.143204], [9.573479, -0.258887, 19.21403], [6.689753, 8.475113, 19.154696], [9.606438, 5.520669, 19.14696], [6.640799, -0.241014, 19.143772], [5.800421, 2.929222, 0.01987], [5.811995, 5.829762, 0.019779], [2.902464, 0.029718, 0.035842], [11.019866, 6.990235, 21.205432], [5.788091, 0.027846, 0.021379], [7.272064, 4.408458, 2.097285], [7.280357, 7.258749, 2.098317], [4.315832, 1.497499, 2.092092], [7.227764, -1.450365, 2.090108], [4.346279, 7.279958, 2.023837], [8.701188, 5.828826, 4.345171], [5.771832, 0.103308, 4.096509], [5.878684, 2.933373, 4.077852], [5.719406, 5.806348, 4.092771], [2.896646, -0.055764, 4.075067], [7.189619, 1.516168, 14.655432], [6.668666, 5.532067, 14.936289], [3.235259, 0.828003, 14.657925], [8.462154, 7.906342, 14.662201], [10.674041, 6.050627, 14.667427], [6.380789, 7.523192, 12.674402], [8.66418, 5.820941, 12.677407], [5.215521, 1.170896, 12.596876], [7.574307, -0.577934, 12.674627], [6.957959, 3.540192, 12.676156], [5.516855, -0.87435, 10.590808], [10.716246, 6.106393, 10.588821], [7.254564, 1.467193, 10.622656], [6.677842, 5.535714, 10.576869], [3.190911, 0.874981, 10.601993], [7.527858, -0.578332, 8.552871], [6.963569, 3.504818, 8.553233], [6.390434, 7.552576, 8.553234], [8.699507, 5.816609, 8.624947], [5.279493, 1.200138, 8.548989], [6.740753, 5.513407, 6.59103], [3.278938, 0.936855, 6.562063], [5.494766, -0.930934, 6.592279], [10.657324, 6.117198, 6.595439], [7.247898, 1.467917, 6.292902]]}, "relaxed_by_dft_angstrom": {"symbols": ["Ag", "Ag", "Ag", "Ag", "Ag", "Ag", "Ag", "Ag", "Ag", "Ag", "Ag", "Ag", "Ag", "Ag", "Ag", "Ag", "Ag", "Ag", "Ag", "Ag", "Ag", "Ag", "Ag", "Ag", "Ag", "Ag", "Ag", "Ag", "Ag", "Ag", "Ag", "Ag", "Ag", "Ag", "Ag", "Ag", "Ag", "Ag", "Ag", "Ag", "Ag", "Ag", "Ag", "Ag", "Ag", "Ag", "Ag", "Ag", "Ag", "Ag", "Ag", "Ag", "Ag", "Ag", "Ag", "Ag", "Ag", "Ag", "Ag", "Ag", "Ag", "Ag", "Ag", "Ag", "Ag", "Ag", "Ag", "Ag", "Ag", "Ag", "Ag", "Ag", "Ag", "Ag", "Ag", "Ag", "Ag", "Ag", "Ag", "Ag", "Ag", "Ag", "Ag", "Ag", "Ag", "Ag", "Ag", "Ag", "Ag", "Ag", "Ag", "Ag", "Ag", "Rh", "Ag", "Ag", "Ag", "Ag", "Ag", "Ag"], "cell": [[8.707596, -2.902532, 0.0], [2.902532, 8.707596, 0.0], [2.322026, 1.161013, 21.199068]], "positions": [[11.024322, 4.08566, 16.881148], [5.209567, 4.168699, 17.151116], [5.299908, 7.007842, 17.151503], [2.2435, 1.180659, 17.155861], [11.035206, 1.114424, 17.156739], [12.461088, 5.512599, 19.1446], [6.67028, 5.546009, 19.215124], [9.591588, 2.668264, 19.155542], [3.799555, 2.618893, 19.14337], [3.73707, 5.563948, 19.143718], [-0.005981, 0.029693, 0.020773], [8.71124, 0.026613, 0.020218], [8.710349, 2.934995, 0.036532], [5.213469, 4.086396, 21.200784], [2.888198, 5.835515, 0.020666], [1.460049, 1.510979, 2.091105], [10.188088, 1.460207, 2.090675], [10.126946, 4.40709, 2.098806], [4.332187, 4.349243, 2.081811], [7.24874, 1.475229, 2.024274], [2.896083, 2.925222, 4.351035], [2.891764, 5.910329, 4.078918], [11.680861, 5.85788, 4.095414], [8.618903, 0.023608, 4.077563], [8.724029, 2.850357, 4.090403], [4.287321, 7.318643, 14.657235], [9.570584, -0.275832, 14.93201], [9.040457, 3.725397, 14.666271], [11.36124, 2.096122, 14.654291], [4.866099, 3.151289, 14.658846], [9.273255, 1.721915, 12.663564], [2.855624, 2.915453, 12.66213], [11.009198, 4.076754, 12.604193], [4.670535, 5.236486, 12.664674], [12.760505, 6.428448, 12.665631], [11.296638, 2.042858, 10.601608], [4.928268, 3.226178, 10.60306], [4.350746, 7.270547, 10.622577], [9.562371, -0.293778, 10.586973], [8.973234, 3.795906, 10.589502], [4.605301, 5.303354, 8.53873], [1.179771, 0.524812, 8.538842], [9.215051, 1.726697, 8.537723], [2.895492, 2.914409, 8.60455], [11.007508, 4.081985, 8.562841], [9.62198, -0.372804, 6.560389], [9.003074, 3.859644, 6.592851], [2.5116, 4.895397, 6.560051], [4.873325, 3.295213, 6.56418], [4.345011, 7.272552, 6.292118], [5.219214, 1.185396, 16.877093], [11.016362, 7.069954, 17.155606], [8.202839, 1.203483, 17.148991], [8.048268, 4.084266, 17.161215], [8.134024, 6.918718, 17.161215], [6.653362, 2.608446, 19.143204], [9.573479, -0.258887, 19.21403], [6.689753, 8.475113, 19.154696], [9.606438, 5.520669, 19.14696], [6.640799, -0.241014, 19.143772], [5.800421, 2.929222, 0.01987], [5.811995, 5.829762, 0.019779], [2.902464, 0.029718, 0.035842], [11.019866, 6.990235, 21.205432], [5.788091, 0.027846, 0.021379], [7.272064, 4.408458, 2.097285], [7.280357, 7.258749, 2.098317], [4.315832, 1.497499, 2.092092], [7.227764, -1.450365, 2.090108], [4.346279, 7.279958, 2.023837], [8.701188, 5.828826, 4.345171], [5.771832, 0.103308, 4.096509], [5.878684, 2.933373, 4.077852], [5.719406, 5.806348, 4.092771], [2.896646, -0.055764, 4.075067], [7.189619, 1.516168, 14.655432], [6.668666, 5.532067, 14.936289], [3.235259, 0.828003, 14.657925], [8.462154, 7.906342, 14.662201], [10.674041, 6.050627, 14.667427], [6.380789, 7.523192, 12.674402], [8.66418, 5.820941, 12.677407], [5.215521, 1.170896, 12.596876], [7.574307, -0.577934, 12.674627], [6.957959, 3.540192, 12.676156], [5.516855, -0.87435, 10.590808], [10.716246, 6.106393, 10.588821], [7.254564, 1.467193, 10.622656], [6.677842, 5.535714, 10.576869], [3.190911, 0.874981, 10.601993], [7.527858, -0.578332, 8.552871], [6.963569, 3.504818, 8.553233], [6.390434, 7.552576, 8.553234], [8.699507, 5.816609, 8.624947], [5.279493, 1.200138, 8.548989], [6.740753, 5.513407, 6.59103], [3.278938, 0.936855, 6.562063], [5.494766, -0.930934, 6.592279], [10.657324, 6.117198, 6.595439], [7.247898, 1.467917, 6.292902]]}}, {"cell": "Σ5(100) twist boundary with one Rh", "site": "in place of one Ag, 0.0 Å from site 3, with like sites only 2.85 Å apart, 12 neighbours at 2.81–2.98 Å and the next at 4.07", "energy_from_the_grain_eV": 0.004, "k_mesh": [4, 4, 2], "energy_eV": -759199.7581048526, "stress_GPa": [[1.33, -0.0378, 0.0292], [-0.0378, 1.3453, -0.0248], [0.0292, -0.0248, 0.5859]], "total_site_moment_bohr_magnetons": 0.0, "start_made_by": "relaxation in the learned potential PET-OMat", "start_angstrom": {"symbols": ["Ag", "Ag", "Ag", "Ag", "Ag", "Ag", "Ag", "Ag", "Ag", "Ag", "Ag", "Ag", "Ag", "Ag", "Ag", "Ag", "Ag", "Ag", "Ag", "Ag", "Ag", "Ag", "Ag", "Ag", "Ag", "Ag", "Ag", "Ag", "Ag", "Ag", "Ag", "Ag", "Ag", "Ag", "Ag", "Ag", "Ag", "Ag", "Ag", "Ag", "Ag", "Ag", "Rh", "Ag", "Ag", "Ag", "Ag", "Ag", "Ag", "Ag", "Ag", "Ag", "Ag", "Ag", "Ag", "Ag", "Ag", "Ag", "Ag", "Ag", "Ag", "Ag", "Ag", "Ag", "Ag", "Ag", "Ag", "Ag", "Ag", "Ag", "Ag", "Ag", "Ag", "Ag", "Ag", "Ag", "Ag", "Ag", "Ag", "Ag", "Ag", "Ag", "Ag", "Ag", "Ag", "Ag", "Ag", "Ag", "Ag", "Ag", "Ag", "Ag", "Ag", "Ag", "Ag", "Ag", "Ag", "Ag", "Ag", "Ag"], "cell": [[8.707596, -2.902532, 0.0], [2.902532, 8.707596, 0.0], [2.322026, 1.161013, 21.199068]], "positions": [[11.036541, 4.079659, 16.880437], [5.241848, 4.154487, 17.158203], [5.320407, 6.998962, 17.143773], [2.26242, 1.171778, 17.159501], [11.067941, 1.099257, 17.151492], [12.485041, 5.50122, 19.144643], [6.696863, 5.539563, 19.213686], [9.620957, 2.658316, 19.152635], [3.824491, 2.607388, 19.146469], [3.764518, 5.553443, 19.141307], [0.021131, 0.018099, 0.019246], [8.739997, 0.016588, 0.018818], [8.737753, 2.925136, 0.034496], [5.241349, 4.077663, 21.203162], [2.915029, 5.825603, 0.020762], [1.492567, 1.496217, 2.094411], [10.214606, 1.449363, 2.091086], [10.15387, 4.394688, 2.101682], [4.360985, 4.337797, 2.081614], [7.279283, 1.469767, 2.024464], [2.904682, 2.919321, 4.353948], [2.923606, 5.888066, 4.079777], [11.711184, 5.835842, 4.092323], [8.654748, 0.006749, 4.076586], [8.749637, 2.84081, 4.086693], [4.26692, 7.329048, 14.660476], [9.55644, -0.272224, 14.934007], [9.017732, 3.74408, 14.657218], [11.330698, 2.110321, 14.654519], [4.831207, 3.161836, 14.669922], [9.245843, 1.727001, 12.681717], [2.8271, 2.927698, 12.663133], [10.990921, 4.085293, 12.603962], [4.633918, 5.236043, 12.663788], [12.733484, 6.448198, 12.66715], [11.258145, 2.048987, 10.588674], [4.900916, 3.226131, 10.601249], [4.322965, 7.272426, 10.620712], [9.524898, -0.252498, 10.572425], [8.962854, 3.767769, 10.581156], [4.621183, 5.272773, 8.539491], [1.103907, 0.543881, 8.543426], [9.230806, 1.76596, 8.562319], [2.842878, 2.943697, 8.612999], [11.01495, 4.054096, 8.555835], [9.578722, -0.287304, 6.605263], [9.013098, 3.820911, 6.602925], [2.489903, 4.903861, 6.573725], [4.839805, 3.268426, 6.561896], [4.332162, 7.266429, 6.294139], [5.227364, 1.173237, 16.879744], [11.042416, 7.059949, 17.157529], [8.22588, 1.196269, 17.147748], [8.072666, 4.076731, 17.166322], [8.161709, 6.905804, 17.147814], [6.680242, 2.598508, 19.145433], [9.598411, -0.266406, 19.213604], [6.714885, 8.462101, 19.151028], [9.630126, 5.514276, 19.147979], [6.664272, -0.251153, 19.142875], [5.829401, 2.919899, 0.01785], [5.837865, 5.821425, 0.021764], [2.931393, 0.021148, 0.03417], [11.047526, 6.979274, 21.206144], [5.818343, 0.019235, 0.021425], [7.299298, 4.398471, 2.098281], [7.31453, 7.25237, 2.094091], [4.348942, 1.491077, 2.09503], [7.262091, -1.465586, 2.086811], [4.375007, 7.273982, 2.024276], [8.716185, 5.811391, 4.370281], [5.829367, 0.095719, 4.078805], [5.907017, 2.930347, 4.094531], [5.747614, 5.810617, 4.075079], [2.945106, -0.063868, 4.082704], [7.162585, 1.529254, 14.670698], [6.653797, 5.531776, 14.929983], [3.213736, 0.835306, 14.650393], [8.429028, 7.912564, 14.647406], [10.642498, 6.064188, 14.667208], [6.349371, 7.525547, 12.669625], [8.645639, 5.82322, 12.648455], [5.193714, 1.193076, 12.595944], [7.546751, -0.556761, 12.6774], [6.93415, 3.543424, 12.677353], [5.478534, -0.839383, 10.606494], [10.709769, 6.129972, 10.604398], [7.243388, 1.482068, 10.601625], [6.639472, 5.527969, 10.587726], [3.14203, 0.886826, 10.605774], [7.51462, -0.484536, 8.539011], [6.955279, 3.44013, 8.541841], [6.313684, 7.572429, 8.546789], [8.686974, 5.847673, 8.614463], [5.197396, 1.192891, 8.551262], [6.709351, 5.473257, 6.575779], [3.178995, 0.957597, 6.57432], [5.413092, -0.890058, 6.560203], [10.64531, 6.168653, 6.564112], [7.278354, 1.481465, 6.334597]]}, "relaxed_by_dft_angstrom": {"symbols": ["Ag", "Ag", "Ag", "Ag", "Ag", "Ag", "Ag", "Ag", "Ag", "Ag", "Ag", "Ag", "Ag", "Ag", "Ag", "Ag", "Ag", "Ag", "Ag", "Ag", "Ag", "Ag", "Ag", "Ag", "Ag", "Ag", "Ag", "Ag", "Ag", "Ag", "Ag", "Ag", "Ag", "Ag", "Ag", "Ag", "Ag", "Ag", "Ag", "Ag", "Ag", "Ag", "Rh", "Ag", "Ag", "Ag", "Ag", "Ag", "Ag", "Ag", "Ag", "Ag", "Ag", "Ag", "Ag", "Ag", "Ag", "Ag", "Ag", "Ag", "Ag", "Ag", "Ag", "Ag", "Ag", "Ag", "Ag", "Ag", "Ag", "Ag", "Ag", "Ag", "Ag", "Ag", "Ag", "Ag", "Ag", "Ag", "Ag", "Ag", "Ag", "Ag", "Ag", "Ag", "Ag", "Ag", "Ag", "Ag", "Ag", "Ag", "Ag", "Ag", "Ag", "Ag", "Ag", "Ag", "Ag", "Ag", "Ag", "Ag"], "cell": [[8.707596, -2.902532, 0.0], [2.902532, 8.707596, 0.0], [2.322026, 1.161013, 21.199068]], "positions": [[11.036541, 4.079659, 16.880437], [5.241848, 4.154487, 17.158203], [5.320407, 6.998962, 17.143773], [2.26242, 1.171778, 17.159501], [11.067941, 1.099257, 17.151492], [12.485041, 5.50122, 19.144643], [6.696863, 5.539563, 19.213686], [9.620957, 2.658316, 19.152635], [3.824491, 2.607388, 19.146469], [3.764518, 5.553443, 19.141307], [0.021131, 0.018099, 0.019246], [8.739997, 0.016588, 0.018818], [8.737753, 2.925136, 0.034496], [5.241349, 4.077663, 21.203162], [2.915029, 5.825603, 0.020762], [1.492567, 1.496217, 2.094411], [10.214606, 1.449363, 2.091086], [10.15387, 4.394688, 2.101682], [4.360985, 4.337797, 2.081614], [7.279283, 1.469767, 2.024464], [2.904682, 2.919321, 4.353948], [2.923606, 5.888066, 4.079777], [11.711184, 5.835842, 4.092323], [8.654748, 0.006749, 4.076586], [8.749637, 2.84081, 4.086693], [4.26692, 7.329048, 14.660476], [9.55644, -0.272224, 14.934007], [9.017732, 3.74408, 14.657218], [11.330698, 2.110321, 14.654519], [4.831207, 3.161836, 14.669922], [9.245843, 1.727001, 12.681717], [2.8271, 2.927698, 12.663133], [10.990921, 4.085293, 12.603962], [4.633918, 5.236043, 12.663788], [12.733484, 6.448198, 12.66715], [11.258145, 2.048987, 10.588674], [4.900916, 3.226131, 10.601249], [4.322965, 7.272426, 10.620712], [9.524898, -0.252498, 10.572425], [8.962854, 3.767769, 10.581156], [4.621183, 5.272773, 8.539491], [1.103907, 0.543881, 8.543426], [9.230806, 1.76596, 8.562319], [2.842878, 2.943697, 8.612999], [11.01495, 4.054096, 8.555835], [9.578722, -0.287304, 6.605263], [9.013098, 3.820911, 6.602925], [2.489903, 4.903861, 6.573725], [4.839805, 3.268426, 6.561896], [4.332162, 7.266429, 6.294139], [5.227364, 1.173237, 16.879744], [11.042416, 7.059949, 17.157529], [8.22588, 1.196269, 17.147748], [8.072666, 4.076731, 17.166322], [8.161709, 6.905804, 17.147814], [6.680242, 2.598508, 19.145433], [9.598411, -0.266406, 19.213604], [6.714885, 8.462101, 19.151028], [9.630126, 5.514276, 19.147979], [6.664272, -0.251153, 19.142875], [5.829401, 2.919899, 0.01785], [5.837865, 5.821425, 0.021764], [2.931393, 0.021148, 0.03417], [11.047526, 6.979274, 21.206144], [5.818343, 0.019235, 0.021425], [7.299298, 4.398471, 2.098281], [7.31453, 7.25237, 2.094091], [4.348942, 1.491077, 2.09503], [7.262091, -1.465586, 2.086811], [4.375007, 7.273982, 2.024276], [8.716185, 5.811391, 4.370281], [5.829367, 0.095719, 4.078805], [5.907017, 2.930347, 4.094531], [5.747614, 5.810617, 4.075079], [2.945106, -0.063868, 4.082704], [7.162585, 1.529254, 14.670698], [6.653797, 5.531776, 14.929983], [3.213736, 0.835306, 14.650393], [8.429028, 7.912564, 14.647406], [10.642498, 6.064188, 14.667208], [6.349371, 7.525547, 12.669625], [8.645639, 5.82322, 12.648455], [5.193714, 1.193076, 12.595944], [7.546751, -0.556761, 12.6774], [6.93415, 3.543424, 12.677353], [5.478534, -0.839383, 10.606494], [10.709769, 6.129972, 10.604398], [7.243388, 1.482068, 10.601625], [6.639472, 5.527969, 10.587726], [3.14203, 0.886826, 10.605774], [7.51462, -0.484536, 8.539011], [6.955279, 3.44013, 8.541841], [6.313684, 7.572429, 8.546789], [8.686974, 5.847673, 8.614463], [5.197396, 1.192891, 8.551262], [6.709351, 5.473257, 6.575779], [3.178995, 0.957597, 6.57432], [5.413092, -0.890058, 6.560203], [10.64531, 6.168653, 6.564112], [7.278354, 1.481465, 6.334597]]}}, {"cell": "Σ5(100) twist boundary with one Rh", "site": "in place of one Ag, 0.1 Å from site 1, with like sites only 2.71 Å apart, 10 neighbours at 2.66–2.96 Å and the next at 3.81", "energy_from_the_grain_eV": 0.148, "k_mesh": [4, 4, 2], "energy_eV": -759199.6151306295, "stress_GPa": [[1.3322, -0.0343, -0.0929], [-0.0343, 1.3659, -0.0517], [-0.0929, -0.0517, 0.5515]], "total_site_moment_bohr_magnetons": 0.0, "start_made_by": "relaxation in the learned potential PET-OMat", "start_angstrom": {"symbols": ["Ag", "Ag", "Ag", "Rh", "Ag", "Ag", "Ag", "Ag", "Ag", "Ag", "Ag", "Ag", "Ag", "Ag", "Ag", "Ag", "Ag", "Ag", "Ag", "Ag", "Ag", "Ag", "Ag", "Ag", "Ag", "Ag", "Ag", "Ag", "Ag", "Ag", "Ag", "Ag", "Ag", "Ag", "Ag", "Ag", "Ag", "Ag", "Ag", "Ag", "Ag", "Ag", "Ag", "Ag", "Ag", "Ag", "Ag", "Ag", "Ag", "Ag", "Ag", "Ag", "Ag", "Ag", "Ag", "Ag", "Ag", "Ag", "Ag", "Ag", "Ag", "Ag", "Ag", "Ag", "Ag", "Ag", "Ag", "Ag", "Ag", "Ag", "Ag", "Ag", "Ag", "Ag", "Ag", "Ag", "Ag", "Ag", "Ag", "Ag", "Ag", "Ag", "Ag", "Ag", "Ag", "Ag", "Ag", "Ag", "Ag", "Ag", "Ag", "Ag", "Ag", "Ag", "Ag", "Ag", "Ag", "Ag", "Ag", "Ag"], "cell": [[8.707596, -2.902532, 0.0], [2.902532, 8.707596, 0.0], [2.322026, 1.161013, 21.199068]], "positions": [[11.049864, 4.066152, 16.88763], [5.250599, 4.235864, 17.143207], [5.392997, 7.132632, 17.097824], [2.304407, 1.244659, 17.241408], [11.079045, 1.099107, 17.151537], [12.537438, 5.537677, 19.11734], [6.711923, 5.584568, 19.189366], [9.63347, 2.675455, 19.141265], [3.833848, 2.64117, 19.120222], [3.78584, 5.601278, 19.117244], [0.041266, 0.0475, 0.006086], [8.756627, 0.047168, 0.005465], [8.763394, 2.951216, 0.010547], [5.252564, 4.10929, 21.172547], [2.938006, 5.856924, 0.005966], [1.50407, 1.523524, 2.073572], [10.230749, 1.476505, 2.071449], [10.169891, 4.420781, 2.084655], [4.373529, 4.366764, 2.062945], [7.285229, 1.496901, 2.001105], [2.915311, 2.929612, 4.335277], [2.931086, 5.91502, 4.06744], [11.721639, 5.868641, 4.084728], [8.661477, 0.041243, 4.050882], [8.755802, 2.862459, 4.06284], [4.219298, 7.288434, 14.670798], [9.605255, -0.33641, 15.009596], [8.99497, 3.705863, 14.666838], [11.301151, 2.079601, 14.656554], [4.793207, 3.12215, 14.70984], [9.230451, 1.686205, 12.693496], [2.812873, 2.880153, 12.695571], [10.965718, 4.068142, 12.623118], [4.623966, 5.205435, 12.698268], [12.716614, 6.417803, 12.709285], [11.266356, 2.023974, 10.63], [4.882521, 3.194434, 10.623059], [4.303545, 7.252398, 10.638643], [9.518389, -0.300828, 10.608263], [8.935712, 3.758374, 10.625716], [4.589671, 5.257647, 8.545184], [1.104412, 0.537536, 8.551988], [9.204833, 1.740145, 8.552788], [2.854025, 2.904516, 8.616844], [11.012452, 4.054106, 8.562495], [9.586447, -0.353117, 6.559642], [8.994854, 3.83102, 6.57577], [2.499536, 4.884404, 6.544588], [4.83403, 3.240242, 6.557303], [4.329343, 7.260467, 6.287757], [5.178007, 1.189366, 16.89544], [11.134379, 7.04575, 17.168143], [8.223111, 1.21032, 17.143963], [8.086115, 4.095842, 17.171736], [8.236413, 6.912088, 17.149475], [6.683887, 2.6292, 19.125613], [9.619706, -0.242574, 19.208681], [6.741016, 8.509881, 19.133508], [9.663198, 5.527215, 19.144799], [6.693128, -0.230299, 19.125074], [5.838969, 2.949036, -0.003434], [5.855139, 5.85415, -0.005324], [2.947978, 0.055068, 0.017828], [11.069209, 7.001092, 21.191102], [5.831416, 0.045548, -0.001516], [7.311029, 4.42153, 2.070657], [7.326835, 7.279462, 2.068131], [4.360455, 1.521474, 2.078253], [7.273942, -1.439018, 2.068516], [4.386887, 7.301827, 2.008082], [8.722087, 5.830492, 4.338524], [5.828912, 0.110836, 4.062798], [5.915398, 2.963875, 4.079895], [5.763656, 5.842629, 4.050859], [2.951191, -0.040893, 4.061559], [7.145567, 1.49176, 14.678884], [6.648869, 5.518842, 14.939064], [3.16911, 0.762866, 14.764821], [8.398998, 7.897632, 14.650915], [10.596441, 6.046157, 14.706032], [6.318408, 7.513886, 12.688716], [8.614458, 5.803978, 12.679913], [5.147259, 1.16098, 12.633643], [7.53412, -0.590458, 12.703358], [6.902826, 3.509279, 12.702259], [5.461004, -0.870909, 10.623865], [10.69004, 6.102951, 10.624763], [7.205163, 1.445481, 10.640945], [6.611893, 5.506751, 10.609481], [3.129643, 0.857502, 10.620253], [7.493805, -0.546598, 8.54265], [6.908329, 3.440645, 8.555924], [6.302421, 7.546799, 8.550715], [8.658847, 5.807102, 8.621781], [5.208601, 1.153407, 8.556026], [6.684206, 5.453744, 6.563425], [3.193069, 0.929655, 6.57102], [5.405212, -0.921601, 6.542218], [10.638357, 6.137086, 6.562143], [7.229629, 1.456376, 6.286387]]}, "relaxed_by_dft_angstrom": {"symbols": ["Ag", "Ag", "Ag", "Rh", "Ag", "Ag", "Ag", "Ag", "Ag", "Ag", "Ag", "Ag", "Ag", "Ag", "Ag", "Ag", "Ag", "Ag", "Ag", "Ag", "Ag", "Ag", "Ag", "Ag", "Ag", "Ag", "Ag", "Ag", "Ag", "Ag", "Ag", "Ag", "Ag", "Ag", "Ag", "Ag", "Ag", "Ag", "Ag", "Ag", "Ag", "Ag", "Ag", "Ag", "Ag", "Ag", "Ag", "Ag", "Ag", "Ag", "Ag", "Ag", "Ag", "Ag", "Ag", "Ag", "Ag", "Ag", "Ag", "Ag", "Ag", "Ag", "Ag", "Ag", "Ag", "Ag", "Ag", "Ag", "Ag", "Ag", "Ag", "Ag", "Ag", "Ag", "Ag", "Ag", "Ag", "Ag", "Ag", "Ag", "Ag", "Ag", "Ag", "Ag", "Ag", "Ag", "Ag", "Ag", "Ag", "Ag", "Ag", "Ag", "Ag", "Ag", "Ag", "Ag", "Ag", "Ag", "Ag", "Ag"], "cell": [[8.707596, -2.902532, 0.0], [2.902532, 8.707596, 0.0], [2.322026, 1.161013, 21.199068]], "positions": [[11.045742, 4.06711, 16.88282], [5.249974, 4.228212, 17.140123], [5.375932, 7.121237, 17.105505], [2.304797, 1.234373, 17.231241], [11.081504, 1.097104, 17.150091], [12.534358, 5.541274, 19.124517], [6.708639, 5.58527, 19.195143], [9.635346, 2.675213, 19.145477], [3.832046, 2.636996, 19.122318], [3.785262, 5.598031, 19.119532], [0.042467, 0.047045, 0.014986], [8.758702, 0.044078, 0.009643], [8.762344, 2.952174, 0.01338], [5.252393, 4.107642, 21.180326], [2.935394, 5.858167, 0.009451], [1.508052, 1.520777, 2.078883], [10.227892, 1.475616, 2.073345], [10.168853, 4.420552, 2.088682], [4.37331, 4.366489, 2.065808], [7.286161, 1.497889, 2.003661], [2.915103, 2.929949, 4.341538], [2.930016, 5.909293, 4.068107], [11.717713, 5.867308, 4.083279], [8.66483, 0.039589, 4.052909], [8.755968, 2.865438, 4.066387], [4.223979, 7.290614, 14.672895], [9.599156, -0.329208, 15.001964], [8.991856, 3.705598, 14.666484], [11.300107, 2.076017, 14.656364], [4.800754, 3.128859, 14.702438], [9.230644, 1.6854, 12.689707], [2.812954, 2.879985, 12.688758], [10.967104, 4.066641, 12.620544], [4.621827, 5.211608, 12.694687], [12.714667, 6.415365, 12.707155], [11.264757, 2.023422, 10.626659], [4.881016, 3.198567, 10.620515], [4.303998, 7.253217, 10.633985], [9.516389, -0.303839, 10.606571], [8.935384, 3.755332, 10.625523], [4.590423, 5.257061, 8.543001], [1.104783, 0.537135, 8.548559], [9.205424, 1.736311, 8.553012], [2.85346, 2.905396, 8.616356], [11.009983, 4.053107, 8.565959], [9.583893, -0.352613, 6.557246], [8.996527, 3.825966, 6.575745], [2.50333, 4.886398, 6.544109], [4.83944, 3.237912, 6.556549], [4.330633, 7.259757, 6.28043], [5.188049, 1.194861, 16.891466], [11.129178, 7.054835, 17.164064], [8.225542, 1.220538, 17.142317], [8.08833, 4.103554, 17.170399], [8.227678, 6.926644, 17.153683], [6.684087, 2.630917, 19.128552], [9.622522, -0.244398, 19.211729], [6.738979, 8.509669, 19.137794], [9.663334, 5.531343, 19.144311], [6.696312, -0.227971, 19.127559], [5.838483, 2.949357, 0.001317], [5.855002, 5.851175, 0.000446], [2.949594, 0.052407, 0.020723], [11.068229, 7.003087, 21.195578], [5.832857, 0.048564, 0.002754], [7.310742, 4.418427, 2.074062], [7.325199, 7.277901, 2.07045], [4.3613, 1.520961, 2.083945], [7.274805, -1.437201, 2.069247], [4.388058, 7.300486, 2.010062], [8.720719, 5.828818, 4.346886], [5.829872, 0.10319, 4.06271], [5.91168, 2.96082, 4.081418], [5.766772, 5.839188, 4.052718], [2.954089, -0.040766, 4.065862], [7.151645, 1.485978, 14.676897], [6.647657, 5.521511, 14.939947], [3.169887, 0.775608, 14.753685], [8.395786, 7.895565, 14.65069], [10.600483, 6.049166, 14.706173], [6.318178, 7.51658, 12.686573], [8.615832, 5.803346, 12.676602], [5.148522, 1.162673, 12.626807], [7.529779, -0.589687, 12.697093], [6.901723, 3.50783, 12.697919], [5.460877, -0.870265, 10.619872], [10.689563, 6.102218, 10.624509], [7.20431, 1.447352, 10.634244], [6.613306, 5.507353, 10.608996], [3.129013, 0.856385, 10.615015], [7.492816, -0.549315, 8.540731], [6.910468, 3.443323, 8.55462], [6.304085, 7.544094, 8.548618], [8.659437, 5.806949, 8.624289], [5.206979, 1.155295, 8.556343], [6.683597, 5.455125, 6.561094], [3.194186, 0.927456, 6.569143], [5.409052, -0.918477, 6.542359], [10.643395, 6.132526, 6.561], [7.230762, 1.456188, 6.281873]]}}, {"cell": "Σ5(100) twist boundary with one Rh", "site": "interstitial, with the grains slid, 11 neighbours at 2.61–3.23 Å and the next at 3.92", "energy_from_the_grain_eV": 0.612, "k_mesh": [4, 4, 2], "energy_eV": -766803.0746861363, "stress_GPa": [[-0.1844, -0.0617, -0.1572], [-0.0617, 0.1282, -0.076], [-0.1572, -0.076, -0.2478]], "total_site_moment_bohr_magnetons": 0.0, "start_made_by": "relaxation in the learned potential PET-OMat", "start_angstrom": {"symbols": ["Ag", "Ag", "Ag", "Ag", "Ag", "Ag", "Ag", "Ag", "Ag", "Ag", "Ag", "Ag", "Ag", "Ag", "Ag", "Ag", "Ag", "Ag", "Ag", "Ag", "Ag", "Ag", "Ag", "Ag", "Ag", "Ag", "Ag", "Ag", "Ag", "Ag", "Ag", "Ag", "Ag", "Ag", "Ag", "Ag", "Ag", "Ag", "Ag", "Ag", "Ag", "Ag", "Ag", "Ag", "Ag", "Ag", "Ag", "Ag", "Ag", "Ag", "Ag", "Ag", "Ag", "Ag", "Ag", "Ag", "Ag", "Ag", "Ag", "Ag", "Ag", "Ag", "Ag", "Ag", "Ag", "Ag", "Ag", "Ag", "Ag", "Ag", "Ag", "Ag", "Ag", "Ag", "Ag", "Ag", "Ag", "Ag", "Ag", "Ag", "Ag", "Ag", "Ag", "Ag", "Ag", "Ag", "Ag", "Ag", "Ag", "Ag", "Ag", "Ag", "Ag", "Ag", "Ag", "Ag", "Ag", "Ag", "Ag", "Ag", "Rh"], "cell": [[8.707596, -2.902532, 0.0], [2.902532, 8.707596, 0.0], [2.322026, 1.161013, 21.199068]], "positions": [[10.489101, 3.839189, 17.109538], [4.724551, 4.178889, 17.175216], [4.480301, 6.922257, 17.297963], [2.206191, 1.135026, 17.039845], [10.667624, 1.041103, 17.202281], [12.130726, 5.372529, 19.446875], [6.519877, 5.535884, 18.866105], [9.136338, 2.466338, 19.190757], [3.479764, 2.486906, 19.18617], [3.324492, 5.386495, 19.29596], [-0.304349, -0.11632, 0.124354], [8.347741, -0.144504, 0.085203], [8.301148, 2.738243, 0.126777], [4.877521, 3.929959, 21.208997], [2.591677, 5.608577, 0.063757], [1.090625, 1.349395, 2.143953], [9.791705, 1.266146, 2.119377], [9.759344, 4.233959, 2.032366], [3.99783, 4.210001, 2.113083], [6.888075, 1.286297, 2.082391], [2.61895, 2.81497, 4.212348], [2.450917, 5.711875, 4.041355], [11.278413, 5.583788, 4.044086], [8.24048, -0.203891, 4.290815], [8.32547, 2.786449, 4.067648], [4.706623, 7.555392, 14.674775], [9.814342, -0.153556, 14.824294], [9.275829, 3.956559, 14.623682], [11.713113, 2.289013, 14.876747], [5.267179, 3.339787, 14.626936], [9.657755, 1.91774, 12.690124], [3.199739, 3.124863, 12.692445], [11.36337, 4.238845, 12.658016], [4.923409, 5.427064, 12.645749], [13.085473, 6.615087, 12.644303], [11.635629, 2.230264, 10.589224], [5.253979, 3.398923, 10.592247], [4.681587, 7.472449, 10.613786], [9.917977, -0.079216, 10.595872], [9.337622, 3.969547, 10.624488], [4.980185, 5.466466, 8.597787], [1.5292, 0.767532, 8.533936], [9.604787, 1.982686, 8.517114], [3.231172, 3.067051, 8.570967], [11.354025, 4.269117, 8.546764], [9.895287, -0.06781, 6.563631], [9.436956, 4.010938, 6.350292], [2.986638, 5.053371, 6.578824], [5.287884, 3.489169, 6.609181], [4.596563, 7.425782, 6.451036], [5.215623, 1.440052, 16.838443], [11.13957, 6.737851, 17.307735], [7.916809, 0.760191, 17.143732], [7.442298, 3.511529, 16.802326], [8.708229, 5.943105, 16.641268], [6.317119, 2.499612, 19.17581], [9.305363, -0.420967, 19.301847], [6.24208, 8.344824, 19.190444], [9.305613, 5.318709, 19.259444], [6.109736, -0.568059, 18.847291], [5.404589, 2.800225, 0.016197], [5.440886, 5.671418, -0.025035], [2.570497, -0.166806, 0.002107], [10.613769, 6.899119, 21.247479], [5.404032, -0.136725, 0.014026], [6.854515, 4.261354, 2.116088], [6.868818, 7.087495, 2.121545], [3.95404, 1.322067, 2.03752], [6.87616, -1.574882, 2.104544], [4.040517, 7.081999, 2.072534], [8.415225, 5.71356, 4.199323], [5.344429, -0.098789, 4.059989], [5.47566, 2.679947, 4.068588], [5.342762, 5.596945, 4.30291], [2.520566, -0.120066, 4.096232], [7.57366, 1.686809, 14.594868], [6.839403, 5.677901, 14.700481], [3.549212, 1.069249, 14.615698], [8.859762, 8.086958, 14.74839], [11.026389, 6.208496, 14.648435], [6.729928, 7.727866, 12.655], [9.010677, 6.026341, 12.645121], [5.552531, 1.341686, 12.593765], [7.889214, -0.384751, 12.642369], [7.277713, 3.707761, 12.603227], [5.841793, -0.673709, 10.5842], [11.074813, 6.294103, 10.600179], [7.603502, 1.66297, 10.607502], [6.998862, 5.727963, 10.594106], [3.516089, 1.069966, 10.61783], [7.892062, -0.344802, 8.598518], [7.339157, 3.674452, 8.542958], [6.701606, 7.787731, 8.522771], [9.041724, 5.96842, 8.576939], [5.554947, 1.369064, 8.551933], [7.003626, 5.740787, 6.568786], [3.637333, 1.112846, 6.362411], [5.896782, -0.745317, 6.593869], [11.08839, 6.383277, 6.593539], [7.502137, 1.631536, 6.441699], [6.856435, 7.780495, 16.56937]]}, "relaxed_by_dft_angstrom": {"symbols": ["Ag", "Ag", "Ag", "Ag", "Ag", "Ag", "Ag", "Ag", "Ag", "Ag", "Ag", "Ag", "Ag", "Ag", "Ag", "Ag", "Ag", "Ag", "Ag", "Ag", "Ag", "Ag", "Ag", "Ag", "Ag", "Ag", "Ag", "Ag", "Ag", "Ag", "Ag", "Ag", "Ag", "Ag", "Ag", "Ag", "Ag", "Ag", "Ag", "Ag", "Ag", "Ag", "Ag", "Ag", "Ag", "Ag", "Ag", "Ag", "Ag", "Ag", "Ag", "Ag", "Ag", "Ag", "Ag", "Ag", "Ag", "Ag", "Ag", "Ag", "Ag", "Ag", "Ag", "Ag", "Ag", "Ag", "Ag", "Ag", "Ag", "Ag", "Ag", "Ag", "Ag", "Ag", "Ag", "Ag", "Ag", "Ag", "Ag", "Ag", "Ag", "Ag", "Ag", "Ag", "Ag", "Ag", "Ag", "Ag", "Ag", "Ag", "Ag", "Ag", "Ag", "Ag", "Ag", "Ag", "Ag", "Ag", "Ag", "Ag", "Rh"], "cell": [[8.707596, -2.902532, 0.0], [2.902532, 8.707596, 0.0], [2.322026, 1.161013, 21.199068]], "positions": [[10.489101, 3.839189, 17.109538], [4.724551, 4.178889, 17.175216], [4.480301, 6.922257, 17.297963], [2.206191, 1.135026, 17.039845], [10.667624, 1.041103, 17.202281], [12.130726, 5.372529, 19.446875], [6.519877, 5.535884, 18.866105], [9.136338, 2.466338, 19.190757], [3.479764, 2.486906, 19.18617], [3.324492, 5.386495, 19.29596], [-0.304349, -0.11632, 0.124354], [8.347741, -0.144504, 0.085203], [8.301148, 2.738243, 0.126777], [4.877521, 3.929959, 21.208997], [2.591677, 5.608577, 0.063757], [1.090625, 1.349395, 2.143953], [9.791705, 1.266146, 2.119377], [9.759344, 4.233959, 2.032366], [3.99783, 4.210001, 2.113083], [6.888075, 1.286297, 2.082391], [2.61895, 2.81497, 4.212348], [2.450917, 5.711875, 4.041355], [11.278413, 5.583788, 4.044086], [8.24048, -0.203891, 4.290815], [8.32547, 2.786449, 4.067648], [4.706623, 7.555392, 14.674775], [9.814342, -0.153556, 14.824294], [9.275829, 3.956559, 14.623682], [11.713113, 2.289013, 14.876747], [5.267179, 3.339787, 14.626936], [9.657755, 1.91774, 12.690124], [3.199739, 3.124863, 12.692445], [11.36337, 4.238845, 12.658016], [4.923409, 5.427064, 12.645749], [13.085473, 6.615087, 12.644303], [11.635629, 2.230264, 10.589224], [5.253979, 3.398923, 10.592247], [4.681587, 7.472449, 10.613786], [9.917977, -0.079216, 10.595872], [9.337622, 3.969547, 10.624488], [4.980185, 5.466466, 8.597787], [1.5292, 0.767532, 8.533936], [9.604787, 1.982686, 8.517114], [3.231172, 3.067051, 8.570967], [11.354025, 4.269117, 8.546764], [9.895287, -0.06781, 6.563631], [9.436956, 4.010938, 6.350292], [2.986638, 5.053371, 6.578824], [5.287884, 3.489169, 6.609181], [4.596563, 7.425782, 6.451036], [5.215623, 1.440052, 16.838443], [11.13957, 6.737851, 17.307735], [7.916809, 0.760191, 17.143732], [7.442298, 3.511529, 16.802326], [8.708229, 5.943105, 16.641268], [6.317119, 2.499612, 19.17581], [9.305363, -0.420967, 19.301847], [6.24208, 8.344824, 19.190444], [9.305613, 5.318709, 19.259444], [6.109736, -0.568059, 18.847291], [5.404589, 2.800225, 0.016197], [5.440886, 5.671418, -0.025035], [2.570497, -0.166806, 0.002107], [10.613769, 6.899119, 21.247479], [5.404032, -0.136725, 0.014026], [6.854515, 4.261354, 2.116088], [6.868818, 7.087495, 2.121545], [3.95404, 1.322067, 2.03752], [6.87616, -1.574882, 2.104544], [4.040517, 7.081999, 2.072534], [8.415225, 5.71356, 4.199323], [5.344429, -0.098789, 4.059989], [5.47566, 2.679947, 4.068588], [5.342762, 5.596945, 4.30291], [2.520566, -0.120066, 4.096232], [7.57366, 1.686809, 14.594868], [6.839403, 5.677901, 14.700481], [3.549212, 1.069249, 14.615698], [8.859762, 8.086958, 14.74839], [11.026389, 6.208496, 14.648435], [6.729928, 7.727866, 12.655], [9.010677, 6.026341, 12.645121], [5.552531, 1.341686, 12.593765], [7.889214, -0.384751, 12.642369], [7.277713, 3.707761, 12.603227], [5.841793, -0.673709, 10.5842], [11.074813, 6.294103, 10.600179], [7.603502, 1.66297, 10.607502], [6.998862, 5.727963, 10.594106], [3.516089, 1.069966, 10.61783], [7.892062, -0.344802, 8.598518], [7.339157, 3.674452, 8.542958], [6.701606, 7.787731, 8.522771], [9.041724, 5.96842, 8.576939], [5.554947, 1.369064, 8.551933], [7.003626, 5.740787, 6.568786], [3.637333, 1.112846, 6.362411], [5.896782, -0.745317, 6.593869], [11.08839, 6.383277, 6.593539], [7.502137, 1.631536, 6.441699], [6.856435, 7.780495, 16.56937]]}}], "run_times": ["r²SCAN equation of state in the DFT code (1 atoms): 14 s on 16 vCPUs (Intel Xeon).", "vibrations with the learned potential PET-OMat (108 atoms): 63 s on 16 vCPUs (Intel Xeon).", "search for sites, and vibrations, with the learned potential PET-OMat, 4 runs (88 to 108 atoms): 79 to 321 s each on 16 vCPUs (AMD EPYC, Intel Xeon).", "r²SCAN relaxation, 16 runs (88 to 108 atoms): 107 to 738 s each on 16 vCPUs (AMD EPYC, Intel Xeon).", "search for the boundary's structure with the learned potential PET-OMat, 3 runs (88 to 100 atoms): 48 to 56 s each on 16 vCPUs (Intel Xeon)."]}